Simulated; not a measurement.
{"material": "I in Pd at 600 K", "family": "solutes at the grain boundaries of liners, plugs and other chip metals", "design": {"metal": "Pd", "solute": "I", "kelvin": 600}, "subject": "A solute's segregation to high-angle grain boundaries of a metal", "method": "The DFT code: r²SCAN with PAW at 420 eV and Gaussian smearing of 0.2 eV, extrapolated to none, with spin where the host is Co, and a starting spin on solutes that may keep one. One solute lies in a crystal of 96 to 128 atoms, or at one of three high-angle boundaries in a periodic bicrystal of 80 to 112. The learned potential PET-OMat (or PET-MAD, for Ti, and for O and F in Co, Mo and W) picks up to four sites at each, and DFT relaxes them. The boundaries' widths, the harmonic vibrations and the thermal expansion come from such a potential. White and Coghlan's isotherm combines the sites. Each energy is corrected, from DFT's stress, for the strain that the cell would release if the grain could swell or the boundary widen. The boundary's stiffness is the potential's.", "check_against_measurements": {"summary": "No usable free energy of one solute was found measured in any of these metals, so the checks are on others. On fourteen pairs in Cu, Ni, Al, Pt and Nb, the change between two solutes was 0.28 eV off, against 0.46 for predicting no change, and on ten in Fe it was 0.55 against 0.35, mostly since P and S were 1.1 and 0.7 eV too strong, with nearly every large change in the right direction. The measured values were about 0.6 of ours, so the error grows with the strength. Four pairs in hcp metals were checked, which is too few for a verdict. Ca and Y in Mg (−0.37 and −0.25 eV) were near the −0.32 and −0.27 that we derived from single boundaries' profiles (Mouhib 2024, whose own value from the peak is about −0.16, and Robson 2016). Co and Cr in Zr were too strong by 1.2 and 0.5 eV, against tracer diffusion's −0.07 and 0 (Corvalán Moya 2007), and the cause is unchecked. In an as-grown Ru film, which needn't be at equilibrium, one impurity that segregates in our calculation wasn't enriched at the boundaries (Wang and co-workers). Nothing checks the deepest site or the added volume, and the clean boundaries' energies, which the reports print, failed a check against hot metals, by threefold in W and Mo.", "properties": {"free energy of segregation to the boundaries": {"bar": "unchecked", "least_change_taken_as_resolved": "0.7 eV"}}, "failed": {"a clean boundary's energy": "an error in a change of 0.60 in the logarithm, against a bar of 0.30 and 0.50 for predicting no change"}}, "limits": "Three ordered boundaries stand for a polycrystal's. The sites fill independently, so solutes neither attract nor repel one another, beyond their own images 5 to 10 Å away. Whether the solute would dissolve or precipitate isn't tested. A site is set aside if the boundary rebuilds around it and stays so without the solute. In the small cell one grain can slide about 1 Å towards a solute. Such sites are kept, and their number is rough. A solute with no preference comes out near −0.05 eV, since the sites that are counted can make several monolayers. The boundaries in Ti, hcp Co and Au include twins or other boundaries of low energy, since some that are more general rebuild in the potential. r²SCAN in the DFT code gives hcp Co a fault of −75 mJ/m², against a measured 27 (Korner 1983), and magnetises Pd, which is held nonmagnetic here. The causes are unchecked. A solute with spin starts from one state in each cell, and no lower one is sought. In test cells of non-magnetic metals, of which only Cu's had a grain boundary, other starts lowered none by more than 0.13 eV, except Co in Au (0.7 eV). At the twist boundaries of Ti and hcp Co, the k-mesh lacks some of the cell's symmetry along its long axis, which the DFT code may warn of. The effect wasn't measured.", "values": [{"property": "volume that one dissolved atom adds", "value": 7.982, "unit": "Å³"}, {"property": "free energy of segregation to the boundaries", "value": -0.722, "unit": "eV"}, {"property": "segregation energy at the deepest site that was calculated", "value": -1.029, "unit": "eV"}], "free_energy_of_segregation_eV_by_kelvin": {"400": -0.783, "500": -0.751, "600": -0.722, "700": -0.696, "800": -0.671, "900": -0.649}, "report": "Pd is fcc here, with a = 3.908 Å and a bulk modulus of 184 GPa.\nIn the grain, I (in place of one Pd, 12 neighbours at 2.81 Å and the next at 3.92) changes the volume by +7.98 Å³, or +53% of one Pd atom's. The learned potential PET-OMat relaxed that cell, and r²SCAN's forces on it were too small to ask for a further step.\nThe energy to move one I from the grain to each site, without vibrations, so that a negative one attracts it. The learned potential PET-OMat picked and first relaxed these sites, and r²SCAN in the DFT code relaxed them further wherever its forces asked for that. A site's number names a place in that clean boundary, and is the same for every solute in this metal. Its count can take in other sites that are nearly alike.\n  Σ5(210) tilt, clean 0.96 J/m² at 0 K:\n    -1.03 eV, counted as 11.7 sites/nm² (in place of one Pd, 0.2 Å from site 1, 9 neighbours at 2.49–2.90 Å and the next at 3.33)\n    -0.83 eV, counted as 5.9 sites/nm² (in place of one Pd, with the grains slid, 8 neighbours at 2.52–2.81 Å and the next at 3.23)\n    -0.68 eV, counted as 5.9 sites/nm² (in place of one Pd, 0.3 Å from site 4, 12 neighbours at 2.72–3.26 Å and the next at 3.92)\n  Σ9(221) tilt, clean 0.80 J/m² at 0 K:\n    -0.66 eV, counted as 8.7 sites/nm² (in place of one Pd, 0.0 Å from site 1, with like sites only 2.76 Å apart, 10 neighbours at 2.62–2.81 Å and the next at 3.82)\n    -0.55 eV, counted as 8.7 sites/nm² (in place of one Pd, 0.1 Å from site 2, with like sites only 2.76 Å apart, 10 neighbours at 2.59–2.89 Å and the next at 3.55)\n    -0.34 eV, counted as 8.7 sites/nm² (in place of one Pd, 0.1 Å from site 4, with like sites only 2.76 Å apart, 11 neighbours at 2.76–2.86 Å and the next at 3.58)\n  Σ5(100) twist, clean 0.73 J/m² at 0 K:\n    -0.77 eV, counted as 21.0 sites/nm² (in place of one Pd, 0.0 Å from site 1, with like sites only 2.55 Å apart, 10 neighbours at 2.56–2.93 Å and the next at 3.58)\n    -0.50 eV, counted as 5.2 sites/nm² (in place of one Pd, 0.2 Å from site 2, 12 neighbours at 2.76–3.11 Å and the next at 3.87)\nTo the three boundaries together, at 600 K and a quarter of a monolayer, the free energy of segregation is -0.72 eV. It would be -0.88 without the vibrations and thermal expansion, which are the learned potential's, on the structures that it relaxed.", "cells": [{"cell": "clean grain", "k_mesh": [6, 6, 6], "energy_eV": -754458.8097940629, "stress_GPa": [[-0.1881, 0.0, 0.0], [0.0, -0.1881, -0.0], [0.0, -0.0, -0.1881]], "total_site_moment_bohr_magnetons": 0.0, "start_made_by": "the ideal lattice", "start_angstrom": {"symbols": ["Pd", "Pd", "Pd", "Pd", "Pd", "Pd", "Pd", "Pd", "Pd", "Pd", "Pd", "Pd", "Pd", "Pd", "Pd", "Pd", "Pd", "Pd", "Pd", "Pd", "Pd", "Pd", "Pd", "Pd", "Pd", "Pd", "Pd", "Pd", "Pd", "Pd", "Pd", "Pd", "Pd", "Pd", "Pd", "Pd", "Pd", "Pd", "Pd", "Pd", "Pd", "Pd", "Pd", "Pd", "Pd", "Pd", "Pd", "Pd", "Pd", "Pd", "Pd", "Pd", "Pd", "Pd", "Pd", "Pd", "Pd", "Pd", "Pd", "Pd", "Pd", "Pd", "Pd", "Pd", "Pd", "Pd", "Pd", "Pd", "Pd", "Pd", "Pd", "Pd", "Pd", "Pd", "Pd", "Pd", "Pd", "Pd", "Pd", "Pd", "Pd", "Pd", "Pd", "Pd", "Pd", "Pd", "Pd", "Pd", "Pd", "Pd", "Pd", "Pd", "Pd", "Pd", "Pd", "Pd", "Pd", "Pd", "Pd", "Pd", "Pd", "Pd", "Pd", "Pd", "Pd", "Pd", "Pd", "Pd"], "cell": [[11.7243, 0.0, 0.0], [0.0, 11.7243, 0.0], [0.0, 0.0, 11.7243]], "positions": [[0.0, 0.0, 0.0], [0.0, 1.95405, 1.95405], [1.95405, 0.0, 1.95405], [1.95405, 1.95405, 0.0], [0.0, 0.0, 3.9081], [0.0, 1.95405, 5.86215], [1.95405, 0.0, 5.86215], [1.95405, 1.95405, 3.9081], [0.0, 0.0, 7.8162], [0.0, 1.95405, 9.77025], [1.95405, 0.0, 9.77025], [1.95405, 1.95405, 7.8162], [0.0, 3.9081, 0.0], [0.0, 5.86215, 1.95405], [1.95405, 3.9081, 1.95405], [1.95405, 5.86215, 0.0], [0.0, 3.9081, 3.9081], [0.0, 5.86215, 5.86215], [1.95405, 3.9081, 5.86215], [1.95405, 5.86215, 3.9081], [0.0, 3.9081, 7.8162], [0.0, 5.86215, 9.77025], [1.95405, 3.9081, 9.77025], [1.95405, 5.86215, 7.8162], [0.0, 7.8162, 0.0], [0.0, 9.77025, 1.95405], [1.95405, 7.8162, 1.95405], [1.95405, 9.77025, 0.0], [0.0, 7.8162, 3.9081], [0.0, 9.77025, 5.86215], [1.95405, 7.8162, 5.86215], [1.95405, 9.77025, 3.9081], [0.0, 7.8162, 7.8162], [0.0, 9.77025, 9.77025], [1.95405, 7.8162, 9.77025], [1.95405, 9.77025, 7.8162], [3.9081, 0.0, 0.0], [3.9081, 1.95405, 1.95405], [5.86215, 0.0, 1.95405], [5.86215, 1.95405, 0.0], [3.9081, 0.0, 3.9081], [3.9081, 1.95405, 5.86215], [5.86215, 0.0, 5.86215], [5.86215, 1.95405, 3.9081], [3.9081, 0.0, 7.8162], [3.9081, 1.95405, 9.77025], [5.86215, 0.0, 9.77025], [5.86215, 1.95405, 7.8162], [3.9081, 3.9081, 0.0], [3.9081, 5.86215, 1.95405], [5.86215, 3.9081, 1.95405], [5.86215, 5.86215, 0.0], [3.9081, 3.9081, 3.9081], [3.9081, 5.86215, 5.86215], [5.86215, 3.9081, 5.86215], [5.86215, 5.86215, 3.9081], [3.9081, 3.9081, 7.8162], [3.9081, 5.86215, 9.77025], [5.86215, 3.9081, 9.77025], [5.86215, 5.86215, 7.8162], [3.9081, 7.8162, 0.0], [3.9081, 9.77025, 1.95405], [5.86215, 7.8162, 1.95405], [5.86215, 9.77025, 0.0], [3.9081, 7.8162, 3.9081], [3.9081, 9.77025, 5.86215], [5.86215, 7.8162, 5.86215], [5.86215, 9.77025, 3.9081], [3.9081, 7.8162, 7.8162], [3.9081, 9.77025, 9.77025], [5.86215, 7.8162, 9.77025], [5.86215, 9.77025, 7.8162], [7.8162, 0.0, 0.0], [7.8162, 1.95405, 1.95405], [9.77025, 0.0, 1.95405], [9.77025, 1.95405, 0.0], [7.8162, 0.0, 3.9081], [7.8162, 1.95405, 5.86215], [9.77025, 0.0, 5.86215], [9.77025, 1.95405, 3.9081], [7.8162, 0.0, 7.8162], [7.8162, 1.95405, 9.77025], [9.77025, 0.0, 9.77025], [9.77025, 1.95405, 7.8162], [7.8162, 3.9081, 0.0], [7.8162, 5.86215, 1.95405], [9.77025, 3.9081, 1.95405], [9.77025, 5.86215, 0.0], [7.8162, 3.9081, 3.9081], [7.8162, 5.86215, 5.86215], [9.77025, 3.9081, 5.86215], [9.77025, 5.86215, 3.9081], [7.8162, 3.9081, 7.8162], [7.8162, 5.86215, 9.77025], [9.77025, 3.9081, 9.77025], [9.77025, 5.86215, 7.8162], [7.8162, 7.8162, 0.0], [7.8162, 9.77025, 1.95405], [9.77025, 7.8162, 1.95405], [9.77025, 9.77025, 0.0], [7.8162, 7.8162, 3.9081], [7.8162, 9.77025, 5.86215], [9.77025, 7.8162, 5.86215], [9.77025, 9.77025, 3.9081], [7.8162, 7.8162, 7.8162], [7.8162, 9.77025, 9.77025], [9.77025, 7.8162, 9.77025], [9.77025, 9.77025, 7.8162]]}, "relaxed_by_dft_angstrom": {"symbols": ["Pd", "Pd", "Pd", "Pd", "Pd", "Pd", "Pd", "Pd", "Pd", "Pd", "Pd", "Pd", "Pd", "Pd", "Pd", "Pd", "Pd", "Pd", "Pd", "Pd", "Pd", "Pd", "Pd", "Pd", "Pd", "Pd", "Pd", "Pd", "Pd", "Pd", "Pd", "Pd", "Pd", "Pd", "Pd", "Pd", "Pd", "Pd", "Pd", "Pd", "Pd", "Pd", "Pd", "Pd", "Pd", "Pd", "Pd", "Pd", "Pd", "Pd", "Pd", "Pd", "Pd", "Pd", "Pd", "Pd", "Pd", "Pd", "Pd", "Pd", "Pd", "Pd", "Pd", "Pd", "Pd", "Pd", "Pd", "Pd", "Pd", "Pd", "Pd", "Pd", "Pd", "Pd", "Pd", "Pd", "Pd", "Pd", "Pd", "Pd", "Pd", "Pd", "Pd", "Pd", "Pd", "Pd", "Pd", "Pd", "Pd", "Pd", "Pd", "Pd", "Pd", "Pd", "Pd", "Pd", "Pd", "Pd", "Pd", "Pd", "Pd", "Pd", "Pd", "Pd", "Pd", "Pd", "Pd", "Pd"], "cell": [[11.7243, 0.0, 0.0], [0.0, 11.7243, 0.0], [0.0, 0.0, 11.7243]], "positions": [[0.0, 0.0, 0.0], [0.0, 1.95405, 1.95405], [1.95405, 0.0, 1.95405], [1.95405, 1.95405, 0.0], [0.0, 0.0, 3.9081], [0.0, 1.95405, 5.86215], [1.95405, 0.0, 5.86215], [1.95405, 1.95405, 3.9081], [0.0, 0.0, 7.8162], [0.0, 1.95405, 9.77025], [1.95405, 0.0, 9.77025], [1.95405, 1.95405, 7.8162], [0.0, 3.9081, 0.0], [0.0, 5.86215, 1.95405], [1.95405, 3.9081, 1.95405], [1.95405, 5.86215, 0.0], [0.0, 3.9081, 3.9081], [0.0, 5.86215, 5.86215], [1.95405, 3.9081, 5.86215], [1.95405, 5.86215, 3.9081], [0.0, 3.9081, 7.8162], [0.0, 5.86215, 9.77025], [1.95405, 3.9081, 9.77025], [1.95405, 5.86215, 7.8162], [0.0, 7.8162, 0.0], [0.0, 9.77025, 1.95405], [1.95405, 7.8162, 1.95405], [1.95405, 9.77025, 0.0], [0.0, 7.8162, 3.9081], [0.0, 9.77025, 5.86215], [1.95405, 7.8162, 5.86215], [1.95405, 9.77025, 3.9081], [0.0, 7.8162, 7.8162], [0.0, 9.77025, 9.77025], [1.95405, 7.8162, 9.77025], [1.95405, 9.77025, 7.8162], [3.9081, 0.0, 0.0], [3.9081, 1.95405, 1.95405], [5.86215, 0.0, 1.95405], [5.86215, 1.95405, 0.0], [3.9081, 0.0, 3.9081], [3.9081, 1.95405, 5.86215], [5.86215, 0.0, 5.86215], [5.86215, 1.95405, 3.9081], [3.9081, 0.0, 7.8162], [3.9081, 1.95405, 9.77025], [5.86215, 0.0, 9.77025], [5.86215, 1.95405, 7.8162], [3.9081, 3.9081, 0.0], [3.9081, 5.86215, 1.95405], [5.86215, 3.9081, 1.95405], [5.86215, 5.86215, 0.0], [3.9081, 3.9081, 3.9081], [3.9081, 5.86215, 5.86215], [5.86215, 3.9081, 5.86215], [5.86215, 5.86215, 3.9081], [3.9081, 3.9081, 7.8162], [3.9081, 5.86215, 9.77025], [5.86215, 3.9081, 9.77025], [5.86215, 5.86215, 7.8162], [3.9081, 7.8162, 0.0], [3.9081, 9.77025, 1.95405], [5.86215, 7.8162, 1.95405], [5.86215, 9.77025, 0.0], [3.9081, 7.8162, 3.9081], [3.9081, 9.77025, 5.86215], [5.86215, 7.8162, 5.86215], [5.86215, 9.77025, 3.9081], [3.9081, 7.8162, 7.8162], [3.9081, 9.77025, 9.77025], [5.86215, 7.8162, 9.77025], [5.86215, 9.77025, 7.8162], [7.8162, 0.0, 0.0], [7.8162, 1.95405, 1.95405], [9.77025, 0.0, 1.95405], [9.77025, 1.95405, 0.0], [7.8162, 0.0, 3.9081], [7.8162, 1.95405, 5.86215], [9.77025, 0.0, 5.86215], [9.77025, 1.95405, 3.9081], [7.8162, 0.0, 7.8162], [7.8162, 1.95405, 9.77025], [9.77025, 0.0, 9.77025], [9.77025, 1.95405, 7.8162], [7.8162, 3.9081, 0.0], [7.8162, 5.86215, 1.95405], [9.77025, 3.9081, 1.95405], [9.77025, 5.86215, 0.0], [7.8162, 3.9081, 3.9081], [7.8162, 5.86215, 5.86215], [9.77025, 3.9081, 5.86215], [9.77025, 5.86215, 3.9081], [7.8162, 3.9081, 7.8162], [7.8162, 5.86215, 9.77025], [9.77025, 3.9081, 9.77025], [9.77025, 5.86215, 7.8162], [7.8162, 7.8162, 0.0], [7.8162, 9.77025, 1.95405], [9.77025, 7.8162, 1.95405], [9.77025, 9.77025, 0.0], [7.8162, 7.8162, 3.9081], [7.8162, 9.77025, 5.86215], [9.77025, 7.8162, 5.86215], [9.77025, 9.77025, 3.9081], [7.8162, 7.8162, 7.8162], [7.8162, 9.77025, 9.77025], [9.77025, 7.8162, 9.77025], [9.77025, 9.77025, 7.8162]]}}, {"cell": "grain with one I", "site": "in place of one Pd, 12 neighbours at 2.81 Å and the next at 3.92", "energy_from_the_grain_eV": 0.0, "k_mesh": [6, 6, 6], "energy_eV": -755000.3511756344, "stress_GPa": [[-1.1019, -0.0, -0.0], [-0.0, -1.1019, -0.0], [-0.0, -0.0, -1.1019]], "total_site_moment_bohr_magnetons": 0.0, "start_made_by": "relaxation in the learned potential PET-OMat", "start_angstrom": {"symbols": ["I", "Pd", "Pd", "Pd", "Pd", "Pd", "Pd", "Pd", "Pd", "Pd", "Pd", "Pd", "Pd", "Pd", "Pd", "Pd", "Pd", "Pd", "Pd", "Pd", "Pd", "Pd", "Pd", "Pd", "Pd", "Pd", "Pd", "Pd", "Pd", "Pd", "Pd", "Pd", "Pd", "Pd", "Pd", "Pd", "Pd", "Pd", "Pd", "Pd", "Pd", "Pd", "Pd", "Pd", "Pd", "Pd", "Pd", "Pd", "Pd", "Pd", "Pd", "Pd", "Pd", "Pd", "Pd", "Pd", "Pd", "Pd", "Pd", "Pd", "Pd", "Pd", "Pd", "Pd", "Pd", "Pd", "Pd", "Pd", "Pd", "Pd", "Pd", "Pd", "Pd", "Pd", "Pd", "Pd", "Pd", "Pd", "Pd", "Pd", "Pd", "Pd", "Pd", "Pd", "Pd", "Pd", "Pd", "Pd", "Pd", "Pd", "Pd", "Pd", "Pd", "Pd", "Pd", "Pd", "Pd", "Pd", "Pd", "Pd", "Pd", "Pd", "Pd", "Pd", "Pd", "Pd", "Pd", "Pd"], "cell": [[11.7243, 0.0, 0.0], [0.0, 11.7243, 0.0], [0.0, 0.0, 11.7243]], "positions": [[0.001141, 0.002503, 0.005775], [0.001141, 1.989026, 1.992298], [1.987665, 0.002503, 1.992298], [1.987665, 1.989026, 0.005775], [0.001141, 0.002503, 3.929813], [0.001141, 1.962402, 5.867925], [1.96104, 0.002503, 5.867925], [1.96339, 1.964751, 3.925924], [0.001141, 0.002503, 7.806038], [0.001141, 1.989026, 9.743552], [1.987665, 0.002503, 9.743552], [1.96339, 1.964751, 7.809926], [0.001141, 3.926541, 0.005775], [0.001141, 5.864653, 1.965674], [1.96339, 3.922652, 1.968023], [1.96104, 5.864653, 0.005775], [0.001141, 3.919902, 3.923174], [0.001141, 5.864653, 5.867925], [1.958597, 3.915629, 5.867925], [1.958597, 5.864653, 3.918901], [0.001141, 3.919902, 7.812676], [0.001141, 5.864653, 9.770177], [1.96339, 3.922652, 9.767827], [1.958597, 5.864653, 7.816949], [0.001141, 7.802765, 0.005775], [0.001141, 9.74028, 1.992298], [1.96339, 7.806654, 1.968023], [1.987665, 9.74028, 0.005775], [0.001141, 7.809404, 3.923174], [0.001141, 9.766905, 5.867925], [1.958597, 7.813677, 5.867925], [1.96339, 9.764555, 3.925924], [0.001141, 7.809404, 7.812676], [0.001141, 9.74028, 9.743552], [1.96339, 7.806654, 9.767827], [1.96339, 9.764555, 7.809926], [3.925179, 0.002503, 0.005775], [3.921291, 1.964751, 1.968023], [5.863291, 0.002503, 1.965674], [5.863291, 1.962402, 0.005775], [3.91854, 0.002503, 3.923174], [3.914267, 1.959959, 5.867925], [5.863291, 0.002503, 5.867925], [5.863291, 1.959959, 3.918901], [3.91854, 0.002503, 7.812676], [3.921291, 1.964751, 9.767827], [5.863291, 0.002503, 9.770177], [5.863291, 1.959959, 7.816949], [3.91854, 3.919902, 0.005775], [3.914267, 5.864653, 1.963231], [5.863291, 3.915629, 1.963231], [5.863291, 5.864653, 0.005775], [3.913018, 3.914379, 3.917652], [3.912206, 5.864653, 5.867925], [5.863291, 3.913568, 5.867925], [5.863291, 5.864653, 3.91684], [3.913018, 3.914379, 7.818199], [3.914267, 5.864653, 9.772619], [5.863291, 3.915629, 9.772619], [5.863291, 5.864653, 7.819011], [3.91854, 7.809404, 0.005775], [3.921291, 9.764555, 1.968023], [5.863291, 7.813677, 1.963231], [5.863291, 9.766905, 0.005775], [3.913018, 7.814927, 3.917652], [3.914267, 9.769347, 5.867925], [5.863291, 7.815738, 5.867925], [5.863291, 9.769347, 3.918901], [3.913018, 7.814927, 7.818199], [3.921291, 9.764555, 9.767827], [5.863291, 7.813677, 9.772619], [5.863291, 9.769347, 7.816949], [7.801404, 0.002503, 0.005775], [7.805292, 1.964751, 1.968023], [9.738918, 0.002503, 1.992298], [9.738918, 1.989026, 0.005775], [7.808042, 0.002503, 3.923174], [7.812315, 1.959959, 5.867925], [9.765543, 0.002503, 5.867925], [9.763193, 1.964751, 3.925924], [7.808042, 0.002503, 7.812676], [7.805292, 1.964751, 9.767827], [9.738918, 0.002503, 9.743552], [9.763193, 1.964751, 7.809926], [7.808042, 3.919902, 0.005775], [7.812315, 5.864653, 1.963231], [9.763193, 3.922652, 1.968023], [9.765543, 5.864653, 0.005775], [7.813565, 3.914379, 3.917652], [7.814377, 5.864653, 5.867925], [9.767986, 3.915629, 5.867925], [9.767986, 5.864653, 3.918901], [7.813565, 3.914379, 7.818199], [7.812315, 5.864653, 9.772619], [9.763193, 3.922652, 9.767827], [9.767986, 5.864653, 7.816949], [7.808042, 7.809404, 0.005775], [7.805292, 9.764555, 1.968023], [9.763193, 7.806654, 1.968023], [9.738918, 9.74028, 0.005775], [7.813565, 7.814927, 3.917652], [7.812315, 9.769347, 5.867925], [9.767986, 7.813677, 5.867925], [9.763193, 9.764555, 3.925924], [7.813565, 7.814927, 7.818199], [7.805292, 9.764555, 9.767827], [9.763193, 7.806654, 9.767827], [9.763193, 9.764555, 7.809926]]}, "relaxed_by_dft_angstrom": {"symbols": ["I", "Pd", "Pd", "Pd", "Pd", "Pd", "Pd", "Pd", "Pd", "Pd", "Pd", "Pd", "Pd", "Pd", "Pd", "Pd", "Pd", "Pd", "Pd", "Pd", "Pd", "Pd", "Pd", "Pd", "Pd", "Pd", "Pd", "Pd", "Pd", "Pd", "Pd", "Pd", "Pd", "Pd", "Pd", "Pd", "Pd", "Pd", "Pd", "Pd", "Pd", "Pd", "Pd", "Pd", "Pd", "Pd", "Pd", "Pd", "Pd", "Pd", "Pd", "Pd", "Pd", "Pd", "Pd", "Pd", "Pd", "Pd", "Pd", "Pd", "Pd", "Pd", "Pd", "Pd", "Pd", "Pd", "Pd", "Pd", "Pd", "Pd", "Pd", "Pd", "Pd", "Pd", "Pd", "Pd", "Pd", "Pd", "Pd", "Pd", "Pd", "Pd", "Pd", "Pd", "Pd", "Pd", "Pd", "Pd", "Pd", "Pd", "Pd", "Pd", "Pd", "Pd", "Pd", "Pd", "Pd", "Pd", "Pd", "Pd", "Pd", "Pd", "Pd", "Pd", "Pd", "Pd", "Pd", "Pd"], "cell": [[11.7243, 0.0, 0.0], [0.0, 11.7243, 0.0], [0.0, 0.0, 11.7243]], "positions": [[0.001141, 0.002503, 0.005775], [0.001141, 1.989026, 1.992298], [1.987664, 0.002503, 1.992298], [1.987664, 1.989026, 0.005775], [0.001141, 0.002503, 3.929813], [0.001141, 1.962402, 5.867925], [1.96104, 0.002503, 5.867925], [1.963389, 1.964751, 3.925924], [0.001141, 0.002503, 7.806037], [0.001141, 1.989026, 9.743552], [1.987664, 0.002503, 9.743552], [1.963389, 1.964751, 7.809926], [0.001141, 3.926541, 0.005775], [0.001141, 5.864653, 1.965674], [1.963389, 3.922652, 1.968023], [1.96104, 5.864653, 0.005775], [0.001141, 3.919902, 3.923174], [0.001141, 5.864653, 5.867925], [1.958597, 3.915629, 5.867925], [1.958597, 5.864653, 3.918901], [0.001141, 3.919902, 7.812676], [0.001141, 5.864653, 9.770177], [1.963389, 3.922652, 9.767827], [1.958597, 5.864653, 7.816949], [0.001141, 7.802765, 0.005775], [0.001141, 9.74028, 1.992298], [1.963389, 7.806654, 1.968023], [1.987664, 9.74028, 0.005775], [0.001141, 7.809404, 3.923174], [0.001141, 9.766905, 5.867925], [1.958597, 7.813677, 5.867925], [1.963389, 9.764555, 3.925924], [0.001141, 7.809404, 7.812676], [0.001141, 9.74028, 9.743552], [1.963389, 7.806654, 9.767827], [1.963389, 9.764555, 7.809926], [3.925179, 0.002503, 0.005775], [3.92129, 1.964751, 1.968023], [5.863291, 0.002503, 1.965674], [5.863291, 1.962402, 0.005775], [3.91854, 0.002503, 3.923174], [3.914267, 1.959959, 5.867925], [5.863291, 0.002503, 5.867925], [5.863291, 1.959959, 3.918901], [3.91854, 0.002503, 7.812676], [3.92129, 1.964751, 9.767827], [5.863291, 0.002503, 9.770177], [5.863291, 1.959959, 7.816949], [3.91854, 3.919902, 0.005775], [3.914267, 5.864653, 1.963231], [5.863291, 3.915629, 1.963231], [5.863291, 5.864653, 0.005775], [3.913018, 3.914379, 3.917651], [3.912206, 5.864653, 5.867925], [5.863291, 3.913568, 5.867925], [5.863291, 5.864653, 3.91684], [3.913018, 3.914379, 7.818199], [3.914267, 5.864653, 9.772619], [5.863291, 3.915629, 9.772619], [5.863291, 5.864653, 7.81901], [3.91854, 7.809404, 0.005775], [3.92129, 9.764555, 1.968023], [5.863291, 7.813677, 1.963231], [5.863291, 9.766905, 0.005775], [3.913018, 7.814927, 3.917651], [3.914267, 9.769347, 5.867925], [5.863291, 7.815738, 5.867925], [5.863291, 9.769347, 3.918901], [3.913018, 7.814927, 7.818199], [3.92129, 9.764555, 9.767827], [5.863291, 7.813677, 9.772619], [5.863291, 9.769347, 7.816949], [7.801404, 0.002503, 0.005775], [7.805292, 1.964751, 1.968023], [9.738918, 0.002503, 1.992298], [9.738918, 1.989026, 0.005775], [7.808042, 0.002503, 3.923174], [7.812315, 1.959959, 5.867925], [9.765543, 0.002503, 5.867925], [9.763193, 1.964751, 3.925924], [7.808042, 0.002503, 7.812676], [7.805292, 1.964751, 9.767827], [9.738918, 0.002503, 9.743552], [9.763193, 1.964751, 7.809926], [7.808042, 3.919902, 0.005775], [7.812315, 5.864653, 1.963231], [9.763193, 3.922652, 1.968023], [9.765543, 5.864653, 0.005775], [7.813565, 3.914379, 3.917651], [7.814377, 5.864653, 5.867925], [9.767985, 3.915629, 5.867925], [9.767985, 5.864653, 3.918901], [7.813565, 3.914379, 7.818199], [7.812315, 5.864653, 9.772619], [9.763193, 3.922652, 9.767827], [9.767985, 5.864653, 7.816949], [7.808042, 7.809404, 0.005775], [7.805292, 9.764555, 1.968023], [9.763193, 7.806654, 1.968023], [9.738918, 9.74028, 0.005775], [7.813565, 7.814927, 3.917651], [7.812315, 9.769347, 5.867925], [9.767985, 7.813677, 5.867925], [9.763193, 9.764555, 3.925924], [7.813565, 7.814927, 7.818199], [7.805292, 9.764555, 9.767827], [9.763193, 7.806654, 9.767827], [9.763193, 9.764555, 7.809926]]}}, {"cell": "clean Σ5(210) tilt boundary", "k_mesh": [4, 4, 2], "energy_eV": -614736.0621304845, "stress_GPa": [[2.4553, -0.009, 0.0613], [-0.009, 2.2455, 0.0176], [0.0613, 0.0176, -0.5007]], "total_site_moment_bohr_magnetons": 0.0, "start_made_by": "relaxation in the learned potential PET-OMat", "start_angstrom": {"symbols": ["Pd", "Pd", "Pd", "Pd", "Pd", "Pd", "Pd", "Pd", "Pd", "Pd", "Pd", "Pd", "Pd", "Pd", "Pd", "Pd", "Pd", "Pd", "Pd", "Pd", "Pd", "Pd", "Pd", "Pd", "Pd", "Pd", "Pd", "Pd", "Pd", "Pd", "Pd", "Pd", "Pd", "Pd", "Pd", "Pd", "Pd", "Pd", "Pd", "Pd", "Pd", "Pd", "Pd", "Pd", "Pd", "Pd", "Pd", "Pd", "Pd", "Pd", "Pd", "Pd", "Pd", "Pd", "Pd", "Pd", "Pd", "Pd", "Pd", "Pd", "Pd", "Pd", "Pd", "Pd", "Pd", "Pd", "Pd", "Pd", "Pd", "Pd", "Pd", "Pd", "Pd", "Pd", "Pd", "Pd", "Pd", "Pd", "Pd", "Pd", "Pd", "Pd", "Pd", "Pd", "Pd", "Pd", "Pd", "Pd"], "cell": [[7.8162, 0.0, 0.0], [0.0, 8.738777, 0.0], [-1.921483, 1.092347, 19.982565]], "positions": [[0.003328, 1.117722, 15.437052], [1.962753, 2.862383, 16.657819], [0.008077, 4.580934, 17.268816], [0.009167, 1.916829, 18.228467], [1.964155, 3.718393, 19.146506], [5.872721, 1.090583, 19.993841], [1.932519, 1.739813, 0.858611], [3.887507, 3.541377, 1.77665], [3.888597, 0.877273, 2.736301], [1.933921, 2.595823, 3.347298], [1.939297, 8.709873, 4.568064], [1.952086, 2.765202, 14.203869], [3.906492, 4.481781, 13.620165], [-0.002989, 1.815455, 12.638717], [1.949822, 3.610019, 11.7161], [1.949211, 0.979267, 10.899016], [-0.005713, 2.729103, 10.002558], [1.947464, 4.47894, 9.1061], [1.946852, 1.848188, 8.289016], [3.899663, 3.642751, 7.3664], [-0.009818, 0.976425, 6.384951], [1.944588, 2.693004, 5.801248], [1.957378, 5.48711, 15.437052], [3.916803, 7.231772, 16.657819], [1.962127, 8.950322, 17.268816], [1.963217, 6.286218, 18.228467], [3.918205, 8.087782, 19.146506], [0.010571, 5.459971, 19.993841], [3.886569, 6.109202, 0.858611], [5.841557, 7.910766, 1.77665], [5.842647, 5.246661, 2.736301], [3.887971, 6.965212, 3.347298], [3.893347, 4.340485, 4.568064], [3.906136, 7.134591, 14.203869], [5.860542, 8.85117, 13.620165], [1.951061, 6.184844, 12.638717], [3.903872, 7.979407, 11.7161], [3.903261, 5.348656, 10.899016], [1.948337, 7.098492, 10.002558], [3.901514, 8.848328, 9.1061], [3.900902, 6.217576, 8.289016], [5.853713, 8.01214, 7.3664], [1.944232, 5.345814, 6.384951], [3.898638, 7.062393, 5.801248], [3.911428, 1.117722, 15.437052], [5.870853, 2.862383, 16.657819], [3.916177, 4.580934, 17.268816], [3.917267, 1.916829, 18.228467], [5.872255, 3.718393, 19.146506], [1.964621, 1.090583, 19.993841], [5.840619, 1.739813, 0.858611], [-0.020593, 3.541377, 1.77665], [-0.019503, 0.877273, 2.736301], [5.842021, 2.595823, 3.347298], [5.847397, 8.709873, 4.568064], [5.860186, 2.765202, 14.203869], [-0.001608, 4.481781, 13.620165], [3.905111, 1.815455, 12.638717], [5.857922, 3.610019, 11.7161], [5.857311, 0.979267, 10.899016], [3.902387, 2.729103, 10.002558], [5.855564, 4.47894, 9.1061], [5.854952, 1.848188, 8.289016], [-0.008437, 3.642751, 7.3664], [3.898282, 0.976425, 6.384951], [5.852688, 2.693004, 5.801248], [5.865478, 5.48711, 15.437052], [0.008703, 7.231772, 16.657819], [5.870227, 8.950322, 17.268816], [5.871317, 6.286218, 18.228467], [0.010105, 8.087782, 19.146506], [3.918671, 5.459971, 19.993841], [-0.021531, 6.109202, 0.858611], [1.933457, 7.910766, 1.77665], [1.934547, 5.246661, 2.736301], [-0.020129, 6.965212, 3.347298], [-0.014753, 4.340485, 4.568064], [-0.001964, 7.134591, 14.203869], [1.952442, 8.85117, 13.620165], [5.859161, 6.184844, 12.638717], [-0.004228, 7.979407, 11.7161], [-0.004839, 5.348656, 10.899016], [5.856437, 7.098492, 10.002558], [-0.006586, 8.848328, 9.1061], [-0.007198, 6.217576, 8.289016], [1.945613, 8.01214, 7.3664], [5.852332, 5.345814, 6.384951], [-0.009462, 7.062393, 5.801248]]}, "relaxed_by_dft_angstrom": {"symbols": ["Pd", "Pd", "Pd", "Pd", "Pd", "Pd", "Pd", "Pd", "Pd", "Pd", "Pd", "Pd", "Pd", "Pd", "Pd", "Pd", "Pd", "Pd", "Pd", "Pd", "Pd", "Pd", "Pd", "Pd", "Pd", "Pd", "Pd", "Pd", "Pd", "Pd", "Pd", "Pd", "Pd", "Pd", "Pd", "Pd", "Pd", "Pd", "Pd", "Pd", "Pd", "Pd", "Pd", "Pd", "Pd", "Pd", "Pd", "Pd", "Pd", "Pd", "Pd", "Pd", "Pd", "Pd", "Pd", "Pd", "Pd", "Pd", "Pd", "Pd", "Pd", "Pd", "Pd", "Pd", "Pd", "Pd", "Pd", "Pd", "Pd", "Pd", "Pd", "Pd", "Pd", "Pd", "Pd", "Pd", "Pd", "Pd", "Pd", "Pd", "Pd", "Pd", "Pd", "Pd", "Pd", "Pd", "Pd", "Pd"], "cell": [[7.8162, 0.0, 0.0], [0.0, 8.738777, 0.0], [-1.921483, 1.092347, 19.982565]], "positions": [[0.003328, 1.117722, 15.437052], [1.962753, 2.862383, 16.657819], [0.008077, 4.580934, 17.268816], [0.009167, 1.916829, 18.228467], [1.964155, 3.718393, 19.146506], [5.872721, 1.090583, 19.993841], [1.932519, 1.739813, 0.858611], [3.887507, 3.541377, 1.77665], [3.888597, 0.877273, 2.736301], [1.933921, 2.595823, 3.347298], [1.939297, 8.709873, 4.568064], [1.952086, 2.765202, 14.203869], [3.906492, 4.481781, 13.620165], [-0.002989, 1.815455, 12.638717], [1.949822, 3.610019, 11.7161], [1.949211, 0.979267, 10.899016], [-0.005713, 2.729103, 10.002558], [1.947464, 4.47894, 9.1061], [1.946852, 1.848188, 8.289016], [3.899663, 3.642751, 7.3664], [-0.009818, 0.976425, 6.384951], [1.944588, 2.693004, 5.801248], [1.957378, 5.48711, 15.437052], [3.916803, 7.231772, 16.657819], [1.962127, 8.950322, 17.268816], [1.963217, 6.286218, 18.228467], [3.918205, 8.087782, 19.146506], [0.010571, 5.459971, 19.993841], [3.886569, 6.109202, 0.858611], [5.841557, 7.910766, 1.77665], [5.842647, 5.246661, 2.736301], [3.887971, 6.965212, 3.347298], [3.893347, 4.340485, 4.568064], [3.906136, 7.134591, 14.203869], [5.860542, 8.85117, 13.620165], [1.951061, 6.184844, 12.638717], [3.903872, 7.979407, 11.7161], [3.903261, 5.348656, 10.899016], [1.948337, 7.098492, 10.002558], [3.901514, 8.848328, 9.1061], [3.900902, 6.217576, 8.289016], [5.853713, 8.01214, 7.3664], [1.944232, 5.345814, 6.384951], [3.898638, 7.062393, 5.801248], [3.911428, 1.117722, 15.437052], [5.870853, 2.862383, 16.657819], [3.916177, 4.580934, 17.268816], [3.917267, 1.916829, 18.228467], [5.872255, 3.718393, 19.146506], [1.964621, 1.090583, 19.993841], [5.840619, 1.739813, 0.858611], [-0.020593, 3.541377, 1.77665], [-0.019503, 0.877273, 2.736301], [5.842021, 2.595823, 3.347298], [5.847397, 8.709873, 4.568064], [5.860186, 2.765202, 14.203869], [-0.001608, 4.481781, 13.620165], [3.905111, 1.815455, 12.638717], [5.857922, 3.610019, 11.7161], [5.857311, 0.979267, 10.899016], [3.902387, 2.729103, 10.002558], [5.855564, 4.47894, 9.1061], [5.854952, 1.848188, 8.289016], [-0.008437, 3.642751, 7.3664], [3.898282, 0.976425, 6.384951], [5.852688, 2.693004, 5.801248], [5.865478, 5.48711, 15.437052], [0.008703, 7.231772, 16.657819], [5.870227, 8.950322, 17.268816], [5.871317, 6.286218, 18.228467], [0.010105, 8.087782, 19.146506], [3.918671, 5.459971, 19.993841], [-0.021531, 6.109202, 0.858611], [1.933457, 7.910766, 1.77665], [1.934547, 5.246661, 2.736301], [-0.020129, 6.965212, 3.347298], [-0.014753, 4.340485, 4.568064], [-0.001964, 7.134591, 14.203869], [1.952442, 8.85117, 13.620165], [5.859161, 6.184844, 12.638717], [-0.004228, 7.979407, 11.7161], [-0.004839, 5.348656, 10.899016], [5.856437, 7.098492, 10.002558], [-0.006586, 8.848328, 9.1061], [-0.007198, 6.217576, 8.289016], [1.945613, 8.01214, 7.3664], [5.852332, 5.345814, 6.384951], [-0.009462, 7.062393, 5.801248]]}}, {"cell": "Σ5(210) tilt boundary with one I", "site": "in place of one Pd, 0.2 Å from site 1, 9 neighbours at 2.49–2.90 Å and the next at 3.33", "energy_from_the_grain_eV": -1.029, "k_mesh": [4, 4, 2], "energy_eV": -615278.6430240548, "stress_GPa": [[1.4631, -0.0019, 0.0503], [-0.0019, 1.268, -0.0721], [0.0503, -0.0721, -1.2339]], "total_site_moment_bohr_magnetons": 0.0, "start_made_by": "relaxation in the learned potential PET-OMat", "start_angstrom": {"symbols": ["Pd", "Pd", "Pd", "Pd", "Pd", "Pd", "Pd", "Pd", "Pd", "Pd", "Pd", "Pd", "Pd", "Pd", "Pd", "Pd", "Pd", "Pd", "Pd", "Pd", "Pd", "Pd", "Pd", "Pd", "Pd", "Pd", "Pd", "Pd", "Pd", "Pd", "Pd", "Pd", "Pd", "Pd", "Pd", "Pd", "Pd", "Pd", "Pd", "Pd", "Pd", "Pd", "Pd", "I", "Pd", "Pd", "Pd", "Pd", "Pd", "Pd", "Pd", "Pd", "Pd", "Pd", "Pd", "Pd", "Pd", "Pd", "Pd", "Pd", "Pd", "Pd", "Pd", "Pd", "Pd", "Pd", "Pd", "Pd", "Pd", "Pd", "Pd", "Pd", "Pd", "Pd", "Pd", "Pd", "Pd", "Pd", "Pd", "Pd", "Pd", "Pd", "Pd", "Pd", "Pd", "Pd", "Pd", "Pd"], "cell": [[7.8162, 0.0, 0.0], [0.0, 8.738777, 0.0], [-1.921483, 1.092347, 19.982565]], "positions": [[0.003168, 1.112902, 15.436754], [1.962742, 2.820037, 16.656735], [0.008374, 4.536398, 17.26569], [0.012197, 1.866955, 18.218336], [1.965769, 3.674131, 19.136719], [5.873696, 1.041559, 19.966848], [1.941793, 1.689781, 0.839161], [3.888956, 3.486104, 1.759178], [3.88931, 0.824442, 2.722256], [1.920566, 2.542834, 3.332304], [1.845644, 8.760573, 4.538368], [1.948851, 2.797222, 14.206447], [3.9054, 4.515097, 13.643149], [-0.004401, 1.858256, 12.648315], [1.948354, 3.658621, 11.729248], [1.952413, 1.032775, 10.925564], [-0.006019, 2.786465, 10.017389], [1.942731, 4.531204, 9.116183], [1.938081, 1.908585, 8.312783], [3.89894, 3.656093, 7.364122], [-0.010617, 1.014177, 6.436263], [1.893378, 2.72256, 5.797093], [1.955089, 5.483322, 15.450076], [3.917258, 7.188594, 16.673172], [1.962749, 8.905434, 17.256108], [1.964011, 6.242624, 18.233977], [3.913336, 8.044034, 19.152676], [0.01504, 5.418201, 19.987198], [3.887698, 6.067658, 0.878269], [5.830948, 7.854949, 1.77577], [5.857236, 5.186695, 2.720641], [3.886904, 6.869347, 3.399217], [3.892397, 4.170264, 4.52031], [3.904504, 7.166053, 14.223233], [5.858808, 8.884979, 13.633284], [1.949746, 6.220175, 12.665996], [3.903762, 8.020843, 11.746646], [3.903247, 5.393461, 10.928876], [1.94533, 7.144351, 10.045079], [3.901227, 8.914714, 9.151171], [3.89999, 6.246264, 8.337101], [5.884609, 8.067069, 7.41832], [1.981303, 5.374809, 6.336595], [3.896917, 7.221294, 5.865704], [3.910794, 1.114901, 15.437059], [5.871584, 2.819166, 16.659918], [3.91676, 4.536565, 17.263084], [3.915173, 1.867558, 18.217865], [5.872947, 3.671794, 19.139757], [1.966099, 1.04353, 19.982105], [5.833866, 1.68908, 0.839669], [-0.020268, 3.491379, 1.75191], [-0.018566, 0.834482, 2.648904], [5.857947, 2.542091, 3.332942], [5.940305, 8.759113, 4.540331], [5.860393, 2.798203, 14.208854], [-0.00242, 4.516512, 13.634498], [3.904851, 1.861214, 12.650877], [5.858672, 3.658487, 11.729911], [5.853473, 1.032717, 10.925463], [3.90236, 2.791324, 10.016658], [5.859825, 4.531471, 9.115725], [5.862818, 1.908638, 8.312648], [-0.008904, 3.720128, 7.372051], [3.897481, 1.068137, 6.38181], [5.900886, 2.723644, 5.797361], [5.866908, 5.483156, 15.450552], [0.008841, 7.188752, 16.674312], [5.870395, 8.904999, 17.256815], [5.871457, 6.243183, 18.236465], [0.017243, 8.043834, 19.153101], [3.91662, 5.418381, 19.987182], [-0.020679, 6.069947, 0.856971], [1.945374, 7.855554, 1.774351], [1.920788, 5.186085, 2.718175], [-0.018386, 6.928024, 3.345955], [-0.014108, 4.344984, 4.554082], [-0.003587, 7.166813, 14.223957], [1.952093, 8.884646, 13.631363], [5.858734, 6.220251, 12.666323], [-0.004748, 8.023736, 11.747901], [-0.005377, 5.397128, 10.920528], [5.859195, 7.144237, 10.045], [-0.006911, 8.90284, 9.157833], [-0.007016, 6.264109, 8.311347], [1.913601, 8.067776, 7.417768], [5.813994, 5.375737, 6.335519], [-0.00962, 7.076611, 5.80627]]}, "relaxed_by_dft_angstrom": {"symbols": ["Pd", "Pd", "Pd", "Pd", "Pd", "Pd", "Pd", "Pd", "Pd", "Pd", "Pd", "Pd", "Pd", "Pd", "Pd", "Pd", "Pd", "Pd", "Pd", "Pd", "Pd", "Pd", "Pd", "Pd", "Pd", "Pd", "Pd", "Pd", "Pd", "Pd", "Pd", "Pd", "Pd", "Pd", "Pd", "Pd", "Pd", "Pd", "Pd", "Pd", "Pd", "Pd", "Pd", "I", "Pd", "Pd", "Pd", "Pd", "Pd", "Pd", "Pd", "Pd", "Pd", "Pd", "Pd", "Pd", "Pd", "Pd", "Pd", "Pd", "Pd", "Pd", "Pd", "Pd", "Pd", "Pd", "Pd", "Pd", "Pd", "Pd", "Pd", "Pd", "Pd", "Pd", "Pd", "Pd", "Pd", "Pd", "Pd", "Pd", "Pd", "Pd", "Pd", "Pd", "Pd", "Pd", "Pd", "Pd"], "cell": [[7.8162, 0.0, 0.0], [0.0, 8.738777, 0.0], [-1.921483, 1.092347, 19.982565]], "positions": [[0.003067, 1.113592, 15.438643], [1.962442, 2.817079, 16.659288], [0.009534, 4.533328, 17.25682], [0.013415, 1.86271, 18.218403], [1.96473, 3.672711, 19.136824], [5.873021, 1.039506, 19.962322], [1.939746, 1.690644, 0.83829], [3.888306, 3.486505, 1.762331], [3.889142, 0.827319, 2.71551], [1.915046, 2.545122, 3.333139], [1.842086, 8.773197, 4.535405], [1.951793, 2.800675, 14.204989], [3.905609, 4.516827, 13.650719], [-0.004661, 1.854565, 12.651959], [1.948118, 3.655043, 11.729682], [1.951925, 1.029228, 10.92969], [-0.006373, 2.78605, 10.019807], [1.941588, 4.536159, 9.122327], [1.936582, 1.911958, 8.316402], [3.899816, 3.645792, 7.36946], [-0.009361, 1.023569, 6.440776], [1.894149, 2.729002, 5.801691], [1.95559, 5.482881, 15.447182], [3.916947, 7.184615, 16.671432], [1.962079, 8.900597, 17.24809], [1.963803, 6.239495, 18.232531], [3.910424, 8.04008, 19.149694], [0.013779, 5.415411, 19.983505], [3.887209, 6.063987, 0.878222], [5.832101, 7.855052, 1.769718], [5.858536, 5.184962, 2.718394], [3.88701, 6.866955, 3.392218], [3.893871, 4.166467, 4.518004], [3.904647, 7.169121, 14.216423], [5.858703, 8.886191, 13.646003], [1.950764, 6.21939, 12.663176], [3.902866, 8.019985, 11.740706], [3.902963, 5.391087, 10.929122], [1.943803, 7.146302, 10.042987], [3.90111, 8.91977, 9.14961], [3.900946, 6.248796, 8.339134], [5.889578, 8.069076, 7.420925], [1.979904, 5.376897, 6.349987], [3.901577, 7.214098, 5.856975], [3.910088, 1.113098, 15.439358], [5.871553, 2.816234, 16.661558], [3.914884, 4.533018, 17.255729], [3.913483, 1.862759, 18.217631], [5.872582, 3.668197, 19.136112], [1.964963, 1.041234, 19.982993], [5.834468, 1.690254, 0.837686], [-0.020458, 3.491444, 1.746955], [-0.018968, 0.832817, 2.647302], [5.862015, 2.544006, 3.332693], [5.94514, 8.772035, 4.537619], [5.857406, 2.800297, 14.207073], [-0.002889, 4.516284, 13.649014], [3.904521, 1.857384, 12.652039], [5.857808, 3.654898, 11.730197], [5.853228, 1.028685, 10.929343], [3.902124, 2.789673, 10.016505], [5.861139, 4.536282, 9.12205], [5.865197, 1.912163, 8.315976], [-0.008505, 3.730799, 7.37734], [3.898789, 1.064061, 6.384486], [5.903731, 2.729006, 5.800792], [5.865662, 5.481456, 15.450525], [0.008914, 7.185676, 16.672204], [5.870175, 8.899904, 17.250191], [5.871274, 6.236318, 18.23207], [0.018499, 8.039548, 19.150038], [3.916107, 5.415517, 19.983836], [-0.021694, 6.069748, 0.851873], [1.943813, 7.855229, 1.768817], [1.919337, 5.18443, 2.716275], [-0.019243, 6.927901, 3.33749], [-0.01332, 4.36237, 4.556425], [-0.003548, 7.168281, 14.216952], [1.952047, 8.886759, 13.645047], [5.857356, 6.219034, 12.664349], [-0.005207, 8.020568, 11.745611], [-0.005664, 5.391904, 10.929168], [5.860039, 7.145655, 10.043509], [-0.006375, 8.908295, 9.160502], [-0.006766, 6.273621, 8.31922], [1.911472, 8.069301, 7.41848], [5.818122, 5.376393, 6.350133], [-0.008905, 7.078488, 5.797813]]}}, {"cell": "Σ5(210) tilt boundary with one I", "site": "in place of one Pd, with the grains slid, 8 neighbours at 2.52–2.81 Å and the next at 3.23", "energy_from_the_grain_eV": -0.834, "k_mesh": [4, 4, 2], "energy_eV": -615278.4580263041, "stress_GPa": [[1.0019, 0.0248, 0.0652], [0.0248, 0.8082, -1.1916], [0.0652, -1.1916, -0.7811]], "total_site_moment_bohr_magnetons": 0.0, "start_made_by": "relaxation in the learned potential PET-OMat", "start_angstrom": {"symbols": ["Pd", "Pd", "Pd", "Pd", "Pd", "Pd", "Pd", "Pd", "Pd", "Pd", "Pd", "Pd", "Pd", "Pd", "Pd", "Pd", "Pd", "Pd", "Pd", "Pd", "Pd", "Pd", "Pd", "Pd", "Pd", "Pd", "Pd", "Pd", "Pd", "Pd", "Pd", "Pd", "Pd", "Pd", "Pd", "Pd", "Pd", "Pd", "Pd", "Pd", "Pd", "Pd", "Pd", "Pd", "Pd", "Pd", "Pd", "Pd", "Pd", "Pd", "Pd", "Pd", "Pd", "Pd", "Pd", "Pd", "Pd", "Pd", "Pd", "Pd", "Pd", "Pd", "Pd", "Pd", "Pd", "Pd", "Pd", "Pd", "Pd", "Pd", "Pd", "Pd", "Pd", "Pd", "Pd", "Pd", "Pd", "Pd", "Pd", "Pd", "Pd", "Pd", "Pd", "Pd", "I", "Pd", "Pd", "Pd"], "cell": [[7.8162, 0.0, 0.0], [0.0, 8.738777, 0.0], [-1.921483, 1.092347, 19.982565]], "positions": [[0.004359, 1.184921, 15.465527], [1.957693, 2.536855, 16.724361], [0.008375, 4.243675, 17.246977], [0.009015, 1.535425, 18.273833], [1.965937, 3.315729, 19.203285], [5.874497, 0.65437, 20.003984], [1.931623, 1.275654, 0.924207], [3.889804, 3.016288, 1.81034], [3.890519, 0.34963, 2.669008], [1.933942, 2.067283, 3.520363], [1.921805, 8.190818, 4.432252], [1.963188, 3.105046, 14.316263], [3.907111, 4.85478, 13.664155], [-0.002161, 2.234912, 12.726955], [1.965849, 4.024122, 11.816427], [1.94138, 1.429982, 10.989078], [-0.005481, 3.201596, 10.08176], [1.97992, 4.956735, 9.130723], [1.966839, 2.362737, 8.476831], [3.895062, 4.283637, 7.25655], [-0.016114, 1.145067, 5.447571], [1.972987, 2.817834, 6.025934], [1.962902, 5.555354, 15.468106], [3.914671, 6.905548, 16.715021], [1.963353, 8.609277, 17.240399], [1.963375, 5.907171, 18.274706], [3.921435, 7.68225, 19.196265], [0.011578, 5.027029, 20.016714], [3.888503, 5.645732, 0.927791], [5.853951, 7.376653, 1.803895], [5.85344, 4.728276, 2.704887], [3.890833, 6.440463, 3.511288], [3.892244, 3.848879, 4.442445], [3.906188, 7.493975, 14.307156], [5.865654, 9.224035, 13.65779], [1.964669, 6.598244, 12.726692], [3.904565, 8.404796, 11.789204], [3.904518, 5.808101, 10.986979], [1.949409, 7.624771, 10.055364], [3.900728, 9.364326, 9.141066], [3.902386, 6.749147, 8.446372], [5.739981, 8.754713, 7.18125], [1.930974, 5.493779, 5.447267], [3.892484, 7.184146, 6.001491], [3.911414, 1.198171, 15.461721], [5.873491, 2.536605, 16.722666], [3.916811, 4.239812, 17.246982], [3.918151, 1.536628, 18.27135], [5.873788, 3.317305, 19.200614], [1.966232, 0.651794, 20.005152], [5.845542, 1.275282, 0.923784], [-0.018636, 3.013663, 1.811127], [-0.017631, 0.355389, 2.692032], [5.848194, 2.0676, 3.520354], [5.861886, 8.189439, 4.431986], [5.849846, 3.106013, 14.315666], [-0.000466, 4.841421, 13.686851], [3.90589, 2.215998, 12.715351], [5.843906, 4.024072, 11.816096], [5.866527, 1.429593, 10.989203], [3.903189, 3.237639, 10.081188], [5.821014, 4.955525, 9.128034], [5.836823, 2.360631, 8.477226], [-0.011716, 4.131846, 7.28524], [3.893566, 1.122268, 5.354947], [5.813216, 2.818582, 6.027368], [5.861069, 5.557271, 15.467874], [0.008417, 6.907122, 16.710832], [5.869838, 8.608766, 17.236367], [5.871925, 5.908305, 18.273302], [0.010114, 7.68095, 19.194608], [3.921208, 5.02724, 20.016471], [-0.019399, 5.644312, 0.931433], [1.925162, 7.376633, 1.803567], [1.927801, 4.727883, 2.704644], [-0.017033, 6.436466, 3.560868], [-0.016401, 3.822715, 4.464096], [-0.001864, 7.474666, 14.299155], [1.948657, 9.223669, 13.657279], [5.846896, 6.598343, 12.727289], [-0.003489, 8.416163, 11.799794], [-0.004774, 5.761516, 11.069781], [5.855962, 7.624473, 10.055809], [-0.007459, 9.350223, 9.02098], [-0.007002, 6.626422, 8.550647], [2.050215, 8.756114, 7.182122], [5.853479, 5.493487, 5.449348], [-0.015713, 7.230858, 6.10918]]}, "relaxed_by_dft_angstrom": {"symbols": ["Pd", "Pd", "Pd", "Pd", "Pd", "Pd", "Pd", "Pd", "Pd", "Pd", "Pd", "Pd", "Pd", "Pd", "Pd", "Pd", "Pd", "Pd", "Pd", "Pd", "Pd", "Pd", "Pd", "Pd", "Pd", "Pd", "Pd", "Pd", "Pd", "Pd", "Pd", "Pd", "Pd", "Pd", "Pd", "Pd", "Pd", "Pd", "Pd", "Pd", "Pd", "Pd", "Pd", "Pd", "Pd", "Pd", "Pd", "Pd", "Pd", "Pd", "Pd", "Pd", "Pd", "Pd", "Pd", "Pd", "Pd", "Pd", "Pd", "Pd", "Pd", "Pd", "Pd", "Pd", "Pd", "Pd", "Pd", "Pd", "Pd", "Pd", "Pd", "Pd", "Pd", "Pd", "Pd", "Pd", "Pd", "Pd", "Pd", "Pd", "Pd", "Pd", "Pd", "Pd", "I", "Pd", "Pd", "Pd"], "cell": [[7.8162, 0.0, 0.0], [0.0, 8.738777, 0.0], [-1.921483, 1.092347, 19.982565]], "positions": [[0.004536, 1.212288, 15.457654], [1.959233, 2.527197, 16.729178], [0.007194, 4.234654, 17.229234], [0.007393, 1.523932, 18.278686], [1.965221, 3.301003, 19.205461], [5.873547, 0.640379, 20.003268], [1.928693, 1.26853, 0.926692], [3.889403, 3.014386, 1.80163], [3.889852, 0.359756, 2.673947], [1.932249, 2.071485, 3.520159], [1.922336, 8.195658, 4.429373], [1.958515, 3.122974, 14.315733], [3.907256, 4.859276, 13.677861], [-0.002404, 2.243711, 12.721135], [1.964845, 4.029579, 11.814098], [1.948894, 1.43473, 10.990696], [-0.004736, 3.194285, 10.070791], [1.986566, 4.956094, 9.124383], [1.971781, 2.356266, 8.474384], [3.896914, 4.290549, 7.245521], [-0.015168, 1.13989, 5.472728], [1.971576, 2.826091, 6.024034], [1.963633, 5.572324, 15.464427], [3.914104, 6.895966, 16.724272], [1.960962, 8.603209, 17.223706], [1.962296, 5.894123, 18.279008], [3.921431, 7.670604, 19.201783], [0.00886, 5.010707, 20.009739], [3.887324, 5.636729, 0.924286], [5.85433, 7.381517, 1.802574], [5.852888, 4.732959, 2.695342], [3.890168, 6.445305, 3.497582], [3.892179, 3.840909, 4.424036], [3.906152, 7.509466, 14.312325], [5.865138, 9.236124, 13.667056], [1.964403, 6.600993, 12.736834], [3.905239, 8.408572, 11.798965], [3.904379, 5.80413, 10.998065], [1.963812, 7.618594, 10.077396], [3.901562, 9.371244, 9.137369], [3.902998, 6.756947, 8.435927], [5.74767, 8.730721, 7.187064], [1.941739, 5.490047, 5.429714], [3.892746, 7.181032, 5.985456], [3.911113, 1.216299, 15.455472], [5.871607, 2.527016, 16.726412], [3.916592, 4.232621, 17.229682], [3.918293, 1.52271, 18.276126], [5.872512, 3.304086, 19.203645], [1.965009, 0.637346, 20.005249], [5.847086, 1.267999, 0.925886], [-0.019339, 3.013784, 1.810125], [-0.018101, 0.362235, 2.700897], [5.849137, 2.071394, 3.520493], [5.861501, 8.195433, 4.429248], [5.854387, 3.124921, 14.314682], [-7.9e-05, 4.856464, 13.694113], [3.905782, 2.225128, 12.717859], [5.844871, 4.029899, 11.813237], [5.859499, 1.434456, 10.990916], [3.903156, 3.245022, 10.075783], [5.817631, 4.955815, 9.123483], [5.83401, 2.355199, 8.474772], [-0.010755, 4.148783, 7.288197], [3.893315, 1.123849, 5.378814], [5.815672, 2.826098, 6.024717], [5.860215, 5.575316, 15.462716], [0.008233, 6.894583, 16.718329], [5.870637, 8.602619, 17.216814], [5.87148, 5.895722, 18.275822], [0.008193, 7.669179, 19.198683], [3.921851, 5.011417, 20.009727], [-0.019736, 5.637707, 0.93062], [1.923746, 7.381902, 1.801717], [1.926811, 4.732809, 2.69553], [-0.017398, 6.444158, 3.554725], [-0.015986, 3.827938, 4.457809], [-0.00222, 7.498904, 14.305], [1.949299, 9.235117, 13.665582], [5.846929, 6.601627, 12.736001], [-0.003656, 8.423742, 11.804667], [-0.003444, 5.757586, 11.070927], [5.8435, 7.618801, 10.075758], [-0.005629, 9.348092, 9.045762], [-0.004189, 6.652528, 8.568479], [2.045319, 8.731238, 7.187389], [5.843444, 5.489799, 5.430172], [-0.015369, 7.190354, 6.107308]]}}, {"cell": "Σ5(210) tilt boundary with one I", "site": "in place of one Pd, 0.3 Å from site 4, 12 neighbours at 2.72–3.26 Å and the next at 3.92", "energy_from_the_grain_eV": -0.677, "k_mesh": [4, 4, 2], "energy_eV": -615278.2751616501, "stress_GPa": [[1.36, -0.0014, 0.0452], [-0.0014, 0.9766, 0.0995], [0.0452, 0.0995, -1.6239]], "total_site_moment_bohr_magnetons": 0.0, "start_made_by": "relaxation in the learned potential PET-OMat", "start_angstrom": {"symbols": ["Pd", "Pd", "Pd", "Pd", "Pd", "Pd", "Pd", "Pd", "Pd", "Pd", "Pd", "Pd", "Pd", "Pd", "Pd", "Pd", "Pd", "Pd", "Pd", "Pd", "Pd", "Pd", "Pd", "Pd", "Pd", "Pd", "Pd", "Pd", "Pd", "Pd", "Pd", "Pd", "Pd", "Pd", "Pd", "Pd", "Pd", "Pd", "Pd", "Pd", "Pd", "Pd", "Pd", "Pd", "Pd", "Pd", "Pd", "Pd", "Pd", "Pd", "Pd", "Pd", "Pd", "Pd", "Pd", "Pd", "Pd", "Pd", "Pd", "Pd", "Pd", "Pd", "Pd", "Pd", "Pd", "Pd", "I", "Pd", "Pd", "Pd", "Pd", "Pd", "Pd", "Pd", "Pd", "Pd", "Pd", "Pd", "Pd", "Pd", "Pd", "Pd", "Pd", "Pd", "Pd", "Pd", "Pd", "Pd"], "cell": [[7.8162, 0.0, 0.0], [0.0, 8.738777, 0.0], [-1.921483, 1.092347, 19.982565]], "positions": [[-0.00304, 1.101349, 15.44079], [1.963777, 3.002284, 16.646634], [0.003463, 4.714691, 17.321338], [0.023067, 2.034506, 18.252059], [1.965359, 3.831313, 19.159883], [5.874354, 1.214886, 20.017452], [1.929331, 1.860095, 0.87407], [3.88817, 3.661898, 1.788814], [3.889051, 1.005974, 2.771284], [1.934153, 2.718793, 3.35174], [1.937692, 8.737235, 4.584065], [1.950847, 2.625415, 14.214916], [3.860735, 4.372157, 13.572879], [0.012571, 1.702069, 12.609837], [1.94968, 3.513629, 11.712264], [1.9488, 0.874798, 10.881802], [-0.00249, 2.630661, 9.988933], [1.947321, 4.38529, 9.094206], [1.946708, 1.762524, 8.280506], [3.899267, 3.5625, 7.361559], [-0.009864, 0.905538, 6.395419], [1.9444, 2.62217, 5.801065], [1.955987, 5.536002, 15.458909], [3.843117, 7.377118, 16.704935], [1.96276, 9.122627, 17.321603], [1.964237, 6.405268, 18.293773], [3.914167, 8.214959, 19.192963], [0.011165, 5.581009, 20.030632], [3.888155, 6.231565, 0.897055], [5.844783, 8.041543, 1.804629], [5.842017, 5.372108, 2.77569], [3.889148, 7.094018, 3.362334], [3.894014, 4.362891, 4.58079], [3.904943, 7.069966, 14.230298], [5.859167, 8.739286, 13.582116], [1.949926, 6.112032, 12.62438], [3.895162, 7.873527, 11.703121], [3.890767, 5.246436, 10.866663], [1.948111, 7.003118, 9.985598], [3.900135, 8.757502, 9.097262], [3.899408, 6.133287, 8.276775], [5.853377, 7.936198, 7.357381], [1.94344, 5.272269, 6.391516], [3.89788, 6.990896, 5.805591], [3.914216, 1.102685, 15.441831], [5.871099, 2.871805, 16.675074], [3.921803, 4.715507, 17.320702], [3.904705, 2.034307, 18.252708], [5.873702, 3.837957, 19.156889], [1.966094, 1.216297, 20.038861], [5.846736, 1.860624, 0.874114], [-0.019542, 3.665541, 1.789795], [-0.018685, 1.003936, 2.769265], [5.843179, 2.718585, 3.352207], [5.848402, 8.739377, 4.583232], [5.858136, 2.58516, 14.164511], [0.040754, 4.371179, 13.573017], [3.887755, 1.701599, 12.609468], [5.857352, 3.50641, 11.686806], [5.857098, 0.875076, 10.884015], [3.899118, 2.630623, 9.988644], [5.855505, 4.3891, 9.094567], [5.854853, 1.762664, 8.283235], [-0.00832, 3.562795, 7.361447], [3.897583, 0.905217, 6.393795], [5.852651, 2.622754, 5.802497], [5.858085, 5.221729, 15.298994], [0.084523, 7.377073, 16.70597], [5.870693, 9.026377, 17.3165], [5.872187, 6.439607, 18.278225], [0.016849, 8.215175, 19.193378], [3.921249, 5.580776, 20.030729], [-0.020224, 6.235028, 0.895333], [1.932083, 8.040695, 1.805018], [1.936455, 5.372168, 2.776613], [-0.019833, 7.089221, 3.362807], [-0.015589, 4.363196, 4.579457], [-0.00491, 7.067488, 14.232238], [1.950218, 8.747997, 13.618155], [5.857699, 6.105522, 12.560661], [0.003201, 7.87349, 11.704124], [0.006809, 5.246732, 10.866782], [5.85615, 7.008121, 9.976014], [-0.005307, 8.757343, 9.097845], [-0.006144, 6.133535, 8.276892], [1.945665, 7.933782, 7.360613], [5.852165, 5.273308, 6.394808], [-0.009114, 6.991878, 5.806038]]}, "relaxed_by_dft_angstrom": {"symbols": ["Pd", "Pd", "Pd", "Pd", "Pd", "Pd", "Pd", "Pd", "Pd", "Pd", "Pd", "Pd", "Pd", "Pd", "Pd", "Pd", "Pd", "Pd", "Pd", "Pd", "Pd", "Pd", "Pd", "Pd", "Pd", "Pd", "Pd", "Pd", "Pd", "Pd", "Pd", "Pd", "Pd", "Pd", "Pd", "Pd", "Pd", "Pd", "Pd", "Pd", "Pd", "Pd", "Pd", "Pd", "Pd", "Pd", "Pd", "Pd", "Pd", "Pd", "Pd", "Pd", "Pd", "Pd", "Pd", "Pd", "Pd", "Pd", "Pd", "Pd", "Pd", "Pd", "Pd", "Pd", "Pd", "Pd", "I", "Pd", "Pd", "Pd", "Pd", "Pd", "Pd", "Pd", "Pd", "Pd", "Pd", "Pd", "Pd", "Pd", "Pd", "Pd", "Pd", "Pd", "Pd", "Pd", "Pd", "Pd"], "cell": [[7.8162, 0.0, 0.0], [0.0, 8.738777, 0.0], [-1.921483, 1.092347, 19.982565]], "positions": [[0.003653, 1.107888, 15.451908], [1.962925, 2.978255, 16.656578], [0.014541, 4.701529, 17.336512], [0.025052, 2.022797, 18.266465], [1.965228, 3.82652, 19.169948], [5.873251, 1.211268, 20.023227], [1.927552, 1.85896, 0.881453], [3.889045, 3.662249, 1.79452], [3.889837, 1.009865, 2.790222], [1.931679, 2.72469, 3.353189], [1.937245, 8.73455, 4.583101], [1.950732, 2.647907, 14.21544], [3.862468, 4.38738, 13.565296], [0.014776, 1.706672, 12.61232], [1.948968, 3.516611, 11.707693], [1.948103, 0.874273, 10.882175], [-0.003414, 2.633028, 9.989552], [1.946799, 4.390233, 9.08751], [1.946657, 1.767243, 8.281286], [3.89841, 3.565973, 7.361037], [-0.010972, 0.904357, 6.382691], [1.946719, 2.616736, 5.805354], [1.955261, 5.519289, 15.455037], [3.848231, 7.365672, 16.692263], [1.962905, 9.099883, 17.327524], [1.964289, 6.398225, 18.293465], [3.915337, 8.203373, 19.186586], [0.015578, 5.577654, 20.043757], [3.887648, 6.230322, 0.895445], [5.842717, 8.042056, 1.800575], [5.842012, 5.376524, 2.789778], [3.888856, 7.098776, 3.359043], [3.895124, 4.360571, 4.581709], [3.898628, 7.076863, 14.211031], [5.858421, 8.75428, 13.58411], [1.948949, 6.120006, 12.600857], [3.894374, 7.877432, 11.689218], [3.892171, 5.246523, 10.857992], [1.947298, 7.006748, 9.973478], [3.898058, 8.766428, 9.089265], [3.899806, 6.138215, 8.272215], [5.854145, 7.938115, 7.35646], [1.944073, 5.271108, 6.375848], [3.900033, 6.987278, 5.805793], [3.908462, 1.10881, 15.45184], [5.873635, 2.859287, 16.682643], [3.911224, 4.7011, 17.334262], [3.903486, 2.022952, 18.265388], [5.873048, 3.834349, 19.165679], [1.965776, 1.212003, 20.045918], [5.847126, 1.859298, 0.881842], [-0.020228, 3.670021, 1.794283], [-0.018669, 1.005204, 2.783622], [5.846292, 2.72424, 3.355129], [5.85093, 8.732902, 4.582897], [5.858434, 2.60204, 14.172281], [0.038097, 4.386871, 13.564367], [3.884531, 1.706715, 12.611979], [5.856502, 3.50696, 11.686192], [5.856554, 0.876349, 10.886673], [3.898792, 2.633035, 9.989435], [5.85534, 4.394629, 9.087649], [5.854713, 1.766419, 8.284736], [-0.006696, 3.564936, 7.360194], [3.90026, 0.902438, 6.379958], [5.8523, 2.61855, 5.808911], [5.859474, 5.215362, 15.330129], [0.080126, 7.365549, 16.6931], [5.870981, 9.017537, 17.324106], [5.872795, 6.42342, 18.287053], [0.014558, 8.203605, 19.187052], [3.915654, 5.577585, 20.042547], [-0.02103, 6.231959, 0.891416], [1.93439, 8.041742, 1.800517], [1.937035, 5.376224, 2.790116], [-0.01885, 7.09223, 3.354176], [-0.015078, 4.362559, 4.58294], [-0.000227, 7.075188, 14.213225], [1.94989, 8.758127, 13.625708], [5.857045, 6.117485, 12.546508], [0.002633, 7.87702, 11.690127], [0.004084, 5.246057, 10.858247], [5.855986, 7.013799, 9.969433], [-0.003867, 8.766414, 9.089695], [-0.006408, 6.137838, 8.271449], [1.945649, 7.938267, 7.353034], [5.853396, 5.271338, 6.380336], [-0.008994, 6.9901, 5.803684]]}}, {"cell": "clean Σ9(221) tilt boundary", "k_mesh": [4, 4, 2], "energy_eV": -670623.1949823946, "stress_GPa": [[1.4037, -0.0, 0.0], [-0.0, 0.1951, 0.0384], [0.0, 0.0384, -0.5038]], "total_site_moment_bohr_magnetons": 0.0, "start_made_by": "relaxation in the learned potential PET-OMat", "start_angstrom": {"symbols": ["Pd", "Pd", "Pd", "Pd", "Pd", "Pd", "Pd", "Pd", "Pd", "Pd", "Pd", "Pd", "Pd", "Pd", "Pd", "Pd", "Pd", "Pd", "Pd", "Pd", "Pd", "Pd", "Pd", "Pd", "Pd", "Pd", "Pd", "Pd", "Pd", "Pd", "Pd", "Pd", "Pd", "Pd", "Pd", "Pd", "Pd", "Pd", "Pd", "Pd", "Pd", "Pd", "Pd", "Pd", "Pd", "Pd", "Pd", "Pd", "Pd", "Pd", "Pd", "Pd", "Pd", "Pd", "Pd", "Pd", "Pd", "Pd", "Pd", "Pd", "Pd", "Pd", "Pd", "Pd", "Pd", "Pd", "Pd", "Pd", "Pd", "Pd", "Pd", "Pd", "Pd", "Pd", "Pd", "Pd", "Pd", "Pd", "Pd", "Pd", "Pd", "Pd", "Pd", "Pd", "Pd", "Pd", "Pd", "Pd", "Pd", "Pd", "Pd", "Pd", "Pd", "Pd", "Pd", "Pd"], "cell": [[8.290332, -0.0, -0.0], [0.0, 8.290332, -0.0], [-0.0, -0.829033, 21.45435]], "positions": [[0.69527, 4.89909, 16.166344], [2.076992, 0.810396, 17.327598], [0.69527, 3.049759, 17.936848], [2.076992, 5.432188, 18.452861], [0.69527, -0.615009, 19.150473], [2.076992, 1.679706, 19.903802], [0.69527, 4.024888, 20.475578], [2.076992, 6.334565, 21.094363], [0.69527, 1.134048, 0.386601], [2.076992, 3.443725, 1.005386], [0.69527, 5.788907, 1.577162], [2.076992, 8.083622, 2.330491], [0.69527, 2.036425, 3.028103], [2.076992, 4.418855, 3.544117], [0.69527, 6.658217, 4.153366], [2.076992, 2.569524, 5.31462], [2.076992, 7.167087, 15.620691], [0.69527, 1.235042, 15.027738], [2.076992, 3.478372, 14.340976], [0.69527, 5.801239, 13.632337], [2.076992, -0.168265, 13.031997], [0.69527, 2.124905, 12.386437], [2.076992, 4.421318, 11.703993], [0.69527, 6.730437, 11.05559], [2.076992, 0.738176, 10.425375], [0.69527, 3.047296, 9.776971], [2.076992, 5.343708, 9.094527], [0.69527, 7.636878, 8.448967], [2.076992, 1.667375, 7.848627], [0.69527, 3.990242, 7.139988], [2.076992, 6.233572, 6.453226], [0.69527, 0.301526, 5.860273], [3.458714, 4.89909, 16.166344], [4.840436, 0.810396, 17.327598], [3.458714, 3.049759, 17.936848], [4.840436, 5.432188, 18.452861], [3.458714, -0.615009, 19.150473], [4.840436, 1.679706, 19.903802], [3.458714, 4.024888, 20.475578], [4.840436, 6.334565, 21.094363], [3.458714, 1.134048, 0.386601], [4.840436, 3.443725, 1.005386], [3.458714, 5.788907, 1.577162], [4.840436, 8.083622, 2.330491], [3.458714, 2.036425, 3.028103], [4.840436, 4.418855, 3.544117], [3.458714, 6.658217, 4.153366], [4.840436, 2.569524, 5.31462], [4.840436, 7.167087, 15.620691], [3.458714, 1.235042, 15.027738], [4.840436, 3.478372, 14.340976], [3.458714, 5.801239, 13.632337], [4.840436, -0.168265, 13.031997], [3.458714, 2.124905, 12.386437], [4.840436, 4.421318, 11.703993], [3.458714, 6.730437, 11.05559], [4.840436, 0.738176, 10.425375], [3.458714, 3.047296, 9.776971], [4.840436, 5.343708, 9.094527], [3.458714, 7.636878, 8.448967], [4.840436, 1.667375, 7.848627], [3.458714, 3.990242, 7.139988], [4.840436, 6.233572, 6.453226], [3.458714, 0.301526, 5.860273], [6.222158, 4.89909, 16.166344], [7.60388, 0.810396, 17.327598], [6.222158, 3.049759, 17.936848], [7.60388, 5.432188, 18.452861], [6.222158, -0.615009, 19.150473], [7.60388, 1.679706, 19.903802], [6.222158, 4.024888, 20.475578], [7.60388, 6.334565, 21.094363], [6.222158, 1.134048, 0.386601], [7.60388, 3.443725, 1.005386], [6.222158, 5.788907, 1.577162], [7.60388, 8.083622, 2.330491], [6.222158, 2.036425, 3.028103], [7.60388, 4.418855, 3.544117], [6.222158, 6.658217, 4.153366], [7.60388, 2.569524, 5.31462], [7.60388, 7.167087, 15.620691], [6.222158, 1.235042, 15.027738], [7.60388, 3.478372, 14.340976], [6.222158, 5.801239, 13.632337], [7.60388, -0.168265, 13.031997], [6.222158, 2.124905, 12.386437], [7.60388, 4.421318, 11.703993], [6.222158, 6.730437, 11.05559], [7.60388, 0.738176, 10.425375], [6.222158, 3.047296, 9.776971], [7.60388, 5.343708, 9.094527], [6.222158, 7.636878, 8.448967], [7.60388, 1.667375, 7.848627], [6.222158, 3.990242, 7.139988], [7.60388, 6.233572, 6.453226], [6.222158, 0.301526, 5.860273]]}, "relaxed_by_dft_angstrom": {"symbols": ["Pd", "Pd", "Pd", "Pd", "Pd", "Pd", "Pd", "Pd", "Pd", "Pd", "Pd", "Pd", "Pd", "Pd", "Pd", "Pd", "Pd", "Pd", "Pd", "Pd", "Pd", "Pd", "Pd", "Pd", "Pd", "Pd", "Pd", "Pd", "Pd", "Pd", "Pd", "Pd", "Pd", "Pd", "Pd", "Pd", "Pd", "Pd", "Pd", "Pd", "Pd", "Pd", "Pd", "Pd", "Pd", "Pd", "Pd", "Pd", "Pd", "Pd", "Pd", "Pd", "Pd", "Pd", "Pd", "Pd", "Pd", "Pd", "Pd", "Pd", "Pd", "Pd", "Pd", "Pd", "Pd", "Pd", "Pd", "Pd", "Pd", "Pd", "Pd", "Pd", "Pd", "Pd", "Pd", "Pd", "Pd", "Pd", "Pd", "Pd", "Pd", "Pd", "Pd", "Pd", "Pd", "Pd", "Pd", "Pd", "Pd", "Pd", "Pd", "Pd", "Pd", "Pd", "Pd", "Pd"], "cell": [[8.290332, 0.0, 0.0], [0.0, 8.290332, 0.0], [0.0, -0.829033, 21.45435]], "positions": [[0.69527, 4.89909, 16.166344], [2.076992, 0.810396, 17.327598], [0.69527, 3.049759, 17.936848], [2.076992, 5.432188, 18.452861], [0.69527, -0.615009, 19.150473], [2.076992, 1.679706, 19.903802], [0.69527, 4.024888, 20.475578], [2.076992, 6.334565, 21.094363], [0.69527, 1.134048, 0.386601], [2.076992, 3.443725, 1.005386], [0.69527, 5.788907, 1.577162], [2.076992, 8.083622, 2.330491], [0.69527, 2.036425, 3.028103], [2.076992, 4.418855, 3.544117], [0.69527, 6.658217, 4.153366], [2.076992, 2.569524, 5.31462], [2.076992, 7.167087, 15.620691], [0.69527, 1.235042, 15.027738], [2.076992, 3.478372, 14.340976], [0.69527, 5.801239, 13.632337], [2.076992, -0.168265, 13.031997], [0.69527, 2.124905, 12.386437], [2.076992, 4.421318, 11.703993], [0.69527, 6.730437, 11.05559], [2.076992, 0.738176, 10.425375], [0.69527, 3.047296, 9.776971], [2.076992, 5.343708, 9.094527], [0.69527, 7.636878, 8.448967], [2.076992, 1.667375, 7.848627], [0.69527, 3.990242, 7.139988], [2.076992, 6.233572, 6.453226], [0.69527, 0.301526, 5.860273], [3.458714, 4.89909, 16.166344], [4.840436, 0.810396, 17.327598], [3.458714, 3.049759, 17.936848], [4.840436, 5.432188, 18.452861], [3.458714, -0.615009, 19.150473], [4.840436, 1.679706, 19.903802], [3.458714, 4.024888, 20.475578], [4.840436, 6.334565, 21.094363], [3.458714, 1.134048, 0.386601], [4.840436, 3.443725, 1.005386], [3.458714, 5.788907, 1.577162], [4.840436, 8.083622, 2.330491], [3.458714, 2.036425, 3.028103], [4.840436, 4.418855, 3.544117], [3.458714, 6.658217, 4.153366], [4.840436, 2.569524, 5.31462], [4.840436, 7.167087, 15.620691], [3.458714, 1.235042, 15.027738], [4.840436, 3.478372, 14.340976], [3.458714, 5.801239, 13.632337], [4.840436, -0.168265, 13.031997], [3.458714, 2.124905, 12.386437], [4.840436, 4.421318, 11.703993], [3.458714, 6.730437, 11.05559], [4.840436, 0.738176, 10.425375], [3.458714, 3.047296, 9.776971], [4.840436, 5.343708, 9.094527], [3.458714, 7.636878, 8.448967], [4.840436, 1.667375, 7.848627], [3.458714, 3.990242, 7.139988], [4.840436, 6.233572, 6.453226], [3.458714, 0.301526, 5.860273], [6.222158, 4.89909, 16.166344], [7.60388, 0.810396, 17.327598], [6.222158, 3.049759, 17.936848], [7.60388, 5.432188, 18.452861], [6.222158, -0.615009, 19.150473], [7.60388, 1.679706, 19.903802], [6.222158, 4.024888, 20.475578], [7.60388, 6.334565, 21.094363], [6.222158, 1.134048, 0.386601], [7.60388, 3.443725, 1.005386], [6.222158, 5.788907, 1.577162], [7.60388, 8.083622, 2.330491], [6.222158, 2.036425, 3.028103], [7.60388, 4.418855, 3.544117], [6.222158, 6.658217, 4.153366], [7.60388, 2.569524, 5.31462], [7.60388, 7.167087, 15.620691], [6.222158, 1.235042, 15.027738], [7.60388, 3.478372, 14.340976], [6.222158, 5.801239, 13.632337], [7.60388, -0.168265, 13.031997], [6.222158, 2.124905, 12.386437], [7.60388, 4.421318, 11.703993], [6.222158, 6.730437, 11.05559], [7.60388, 0.738176, 10.425375], [6.222158, 3.047296, 9.776971], [7.60388, 5.343708, 9.094527], [6.222158, 7.636878, 8.448967], [7.60388, 1.667375, 7.848627], [6.222158, 3.990242, 7.139988], [7.60388, 6.233572, 6.453226], [6.222158, 0.301526, 5.860273]]}}, {"cell": "Σ9(221) tilt boundary with one I", "site": "in place of one Pd, 0.0 Å from site 1, with like sites only 2.76 Å apart, 10 neighbours at 2.62–2.81 Å and the next at 3.82", "energy_from_the_grain_eV": -0.661, "k_mesh": [4, 4, 2], "energy_eV": -671165.3952003412, "stress_GPa": [[0.3804, -0.0, -0.0], [-0.0, -0.5714, 0.0324], [-0.0, 0.0324, -1.5654]], "total_site_moment_bohr_magnetons": 0.0, "start_made_by": "relaxation in the learned potential PET-OMat", "start_angstrom": {"symbols": ["Pd", "Pd", "Pd", "Pd", "Pd", "Pd", "Pd", "Pd", "Pd", "Pd", "Pd", "Pd", "Pd", "Pd", "I", "Pd", "Pd", "Pd", "Pd", "Pd", "Pd", "Pd", "Pd", "Pd", "Pd", "Pd", "Pd", "Pd", "Pd", "Pd", "Pd", "Pd", "Pd", "Pd", "Pd", "Pd", "Pd", "Pd", "Pd", "Pd", "Pd", "Pd", "Pd", "Pd", "Pd", "Pd", "Pd", "Pd", "Pd", "Pd", "Pd", "Pd", "Pd", "Pd", "Pd", "Pd", "Pd", "Pd", "Pd", "Pd", "Pd", "Pd", "Pd", "Pd", "Pd", "Pd", "Pd", "Pd", "Pd", "Pd", "Pd", "Pd", "Pd", "Pd", "Pd", "Pd", "Pd", "Pd", "Pd", "Pd", "Pd", "Pd", "Pd", "Pd", "Pd", "Pd", "Pd", "Pd", "Pd", "Pd", "Pd", "Pd", "Pd", "Pd", "Pd", "Pd"], "cell": [[8.290332, 0.0, 0.0], [0.0, 8.290332, 0.0], [0.0, -0.829033, 21.45435]], "positions": [[0.696214, 4.904832, 16.163004], [2.079676, 0.816908, 17.323526], [0.696214, 3.049716, 17.914949], [2.077794, 5.437163, 18.439392], [0.696214, -0.613829, 19.133508], [2.077768, 1.680407, 19.886861], [0.696214, 4.020701, 20.446714], [2.080678, 6.338248, 21.07175], [0.696214, 1.135581, 0.3632], [2.082207, 3.436052, 0.982852], [0.696214, 5.778433, 1.524553], [2.090128, 8.098377, 2.309659], [0.696214, 2.056329, 3.015131], [2.104705, 4.399871, 3.524599], [0.696214, 6.636402, 4.168183], [2.077495, 2.574672, 5.330651], [2.078654, 7.169596, 15.63135], [0.696214, 1.241025, 15.034702], [2.077998, 3.482236, 14.349904], [0.696214, 5.807825, 13.643467], [2.078271, -0.162721, 13.048081], [0.696214, 2.129192, 12.402279], [2.078174, 4.425955, 11.723714], [0.696214, 6.734972, 11.080362], [2.0791, 0.745426, 10.448887], [0.696214, 3.051442, 9.802703], [2.077862, 5.347765, 9.122664], [0.696214, 7.643914, 8.489542], [2.076917, 1.674105, 7.876662], [0.696214, 3.984502, 7.17199], [2.101433, 6.237242, 6.499482], [0.696214, 0.310386, 5.893499], [3.460538, 4.901418, 16.16545], [4.84138, 0.820934, 17.324965], [3.458749, 3.055663, 17.930117], [4.84138, 5.438296, 18.444252], [3.460614, -0.610654, 19.13639], [4.84138, 1.6882, 19.889853], [3.459135, 4.026399, 20.462061], [4.84138, 6.33872, 21.07423], [3.460551, 1.137082, 0.367569], [4.84138, 3.436315, 0.99295], [3.465945, 5.788467, 1.558121], [4.84138, 8.087996, 2.294825], [3.464087, 2.032493, 3.031738], [4.84138, 4.407831, 3.525995], [3.505922, 6.674546, 4.158335], [4.84138, 2.584408, 5.325083], [4.84138, 7.170379, 15.632821], [3.46008, 1.240278, 15.033446], [4.84138, 3.482717, 14.348321], [3.459808, 5.808185, 13.643477], [4.84138, -0.163739, 13.047631], [3.459369, 2.130777, 12.40261], [4.84138, 4.429073, 11.721558], [3.459803, 6.737436, 11.074562], [4.84138, 0.748674, 10.452189], [3.460355, 3.055394, 9.801289], [4.84138, 5.34839, 9.118322], [3.462497, 7.648387, 8.479657], [4.84138, 1.678935, 7.876948], [3.461532, 3.986213, 7.16483], [4.84138, 6.238699, 6.492494], [3.470845, 0.316736, 5.89273], [6.222222, 4.901418, 16.16545], [7.603084, 0.816908, 17.323526], [6.224011, 3.055663, 17.930117], [7.604966, 5.437163, 18.439392], [6.222146, -0.610654, 19.13639], [7.604992, 1.680407, 19.886861], [6.223625, 4.026399, 20.462061], [7.602082, 6.338248, 21.07175], [6.222209, 1.137082, 0.367569], [7.600553, 3.436052, 0.982852], [6.216815, 5.788467, 1.558121], [7.592632, 8.098377, 2.309659], [6.218673, 2.032493, 3.031738], [7.578056, 4.399871, 3.524599], [6.176838, 6.674546, 4.158335], [7.605265, 2.574672, 5.330651], [7.604106, 7.169596, 15.63135], [6.22268, 1.240278, 15.033446], [7.604762, 3.482236, 14.349904], [6.222952, 5.808185, 13.643477], [7.60449, -0.162721, 13.048081], [6.223391, 2.130777, 12.40261], [7.604586, 4.425955, 11.723714], [6.222957, 6.737436, 11.074562], [7.60366, 0.745426, 10.448887], [6.222405, 3.055394, 9.801289], [7.604898, 5.347765, 9.122664], [6.220263, 7.648387, 8.479657], [7.605843, 1.674105, 7.876662], [6.221228, 3.986213, 7.16483], [7.581328, 6.237242, 6.499482], [6.211915, 0.316736, 5.89273]]}, "relaxed_by_dft_angstrom": {"symbols": ["Pd", "Pd", "Pd", "Pd", "Pd", "Pd", "Pd", "Pd", "Pd", "Pd", "Pd", "Pd", "Pd", "Pd", "I", "Pd", "Pd", "Pd", "Pd", "Pd", "Pd", "Pd", "Pd", "Pd", "Pd", "Pd", "Pd", "Pd", "Pd", "Pd", "Pd", "Pd", "Pd", "Pd", "Pd", "Pd", "Pd", "Pd", "Pd", "Pd", "Pd", "Pd", "Pd", "Pd", "Pd", "Pd", "Pd", "Pd", "Pd", "Pd", "Pd", "Pd", "Pd", "Pd", "Pd", "Pd", "Pd", "Pd", "Pd", "Pd", "Pd", "Pd", "Pd", "Pd", "Pd", "Pd", "Pd", "Pd", "Pd", "Pd", "Pd", "Pd", "Pd", "Pd", "Pd", "Pd", "Pd", "Pd", "Pd", "Pd", "Pd", "Pd", "Pd", "Pd", "Pd", "Pd", "Pd", "Pd", "Pd", "Pd", "Pd", "Pd", "Pd", "Pd", "Pd", "Pd"], "cell": [[8.290332, 0.0, 0.0], [0.0, 8.290332, 0.0], [0.0, -0.829033, 21.45435]], "positions": [[0.696214, 4.913182, 16.164913], [2.079725, 0.79512, 17.327782], [0.696214, 3.036034, 17.903074], [2.078642, 5.416202, 18.443182], [0.696214, -0.627834, 19.132934], [2.079566, 1.677564, 19.883685], [0.696214, 4.013323, 20.445646], [2.080509, 6.334793, 21.069773], [0.696214, 1.134773, 0.350298], [2.081817, 3.433567, 0.980358], [0.696214, 5.783597, 1.517904], [2.090056, 8.10652, 2.306038], [0.696214, 2.075624, 3.00853], [2.10836, 4.408486, 3.521923], [0.696214, 6.65009, 4.157187], [2.07599, 2.576023, 5.331305], [2.078013, 7.170327, 15.613869], [0.696214, 1.241474, 15.04156], [2.078638, 3.485285, 14.356507], [0.696214, 5.807896, 13.636552], [2.078087, -0.160026, 13.041105], [0.696214, 2.13576, 12.412475], [2.078879, 4.425258, 11.725634], [0.696214, 6.730068, 11.072218], [2.07873, 0.751227, 10.458892], [0.696214, 3.054927, 9.801564], [2.078897, 5.34588, 9.117231], [0.696214, 7.645573, 8.500937], [2.074287, 1.674374, 7.883037], [0.696214, 3.985966, 7.170405], [2.099078, 6.24718, 6.499566], [0.696214, 0.308676, 5.904329], [3.46002, 4.910888, 16.166545], [4.84138, 0.798579, 17.333064], [3.460198, 3.04345, 17.917284], [4.84138, 5.424003, 18.445439], [3.460537, -0.622038, 19.14183], [4.84138, 1.684264, 19.892095], [3.459945, 4.020948, 20.460336], [4.84138, 6.333337, 21.080778], [3.460544, 1.135166, 0.367916], [4.84138, 3.440486, 0.995413], [3.466847, 5.792539, 1.558599], [4.84138, 8.099406, 2.298712], [3.460186, 2.044666, 3.036855], [4.84138, 4.409167, 3.528045], [3.510104, 6.679611, 4.157702], [4.84138, 2.587526, 5.330107], [4.84138, 7.170837, 15.618948], [3.460234, 1.241372, 15.042552], [4.84138, 3.484848, 14.356941], [3.459725, 5.809672, 13.636529], [4.84138, -0.160501, 13.042843], [3.458989, 2.136017, 12.411568], [4.84138, 4.428437, 11.727012], [3.460937, 6.733028, 11.064972], [4.84138, 0.753263, 10.462094], [3.460761, 3.055443, 9.80072], [4.84138, 5.344292, 9.111418], [3.462684, 7.651465, 8.484014], [4.84138, 1.680302, 7.881276], [3.459094, 3.987329, 7.165774], [4.84138, 6.239006, 6.490015], [3.472971, 0.323221, 5.897083], [6.22274, 4.910888, 16.166545], [7.603035, 0.79512, 17.327782], [6.222563, 3.04345, 17.917284], [7.604118, 5.416202, 18.443182], [6.222223, -0.622038, 19.14183], [7.603194, 1.677564, 19.883685], [6.222815, 4.020948, 20.460336], [7.602252, 6.334793, 21.069773], [6.222216, 1.135166, 0.367916], [7.600943, 3.433567, 0.980358], [6.215913, 5.792539, 1.558599], [7.592704, 8.10652, 2.306038], [6.222574, 2.044666, 3.036855], [7.5744, 4.408486, 3.521923], [6.172656, 6.679611, 4.157702], [7.60677, 2.576023, 5.331305], [7.604747, 7.170327, 15.613869], [6.222526, 1.241372, 15.042552], [7.604122, 3.485285, 14.356507], [6.223035, 5.809672, 13.636529], [7.604673, -0.160026, 13.041105], [6.223771, 2.136017, 12.411568], [7.603881, 4.425258, 11.725634], [6.221823, 6.733028, 11.064972], [7.60403, 0.751227, 10.458892], [6.221999, 3.055443, 9.80072], [7.603863, 5.34588, 9.117231], [6.220076, 7.651465, 8.484014], [7.608473, 1.674374, 7.883037], [6.223667, 3.987329, 7.165774], [7.583682, 6.24718, 6.499566], [6.209789, 0.323221, 5.897083]]}}, {"cell": "Σ9(221) tilt boundary with one I", "site": "in place of one Pd, 0.1 Å from site 2, with like sites only 2.76 Å apart, 10 neighbours at 2.59–2.89 Å and the next at 3.55", "energy_from_the_grain_eV": -0.55, "k_mesh": [4, 4, 2], "energy_eV": -671165.2898447217, "stress_GPa": [[0.4395, -0.0, -0.0], [-0.0, -0.6589, -0.1043], [-0.0, -0.1043, -1.4427]], "total_site_moment_bohr_magnetons": 0.0, "start_made_by": "relaxation in the learned potential PET-OMat", "start_angstrom": {"symbols": ["Pd", "Pd", "Pd", "Pd", "Pd", "Pd", "Pd", "Pd", "Pd", "Pd", "Pd", "Pd", "Pd", "Pd", "Pd", "Pd", "Pd", "Pd", "Pd", "Pd", "Pd", "Pd", "Pd", "Pd", "Pd", "Pd", "Pd", "Pd", "Pd", "Pd", "Pd", "Pd", "Pd", "Pd", "Pd", "Pd", "Pd", "Pd", "Pd", "Pd", "Pd", "Pd", "Pd", "Pd", "Pd", "Pd", "Pd", "Pd", "Pd", "Pd", "Pd", "Pd", "Pd", "Pd", "Pd", "Pd", "Pd", "Pd", "Pd", "Pd", "Pd", "Pd", "Pd", "Pd", "Pd", "Pd", "Pd", "Pd", "Pd", "Pd", "Pd", "Pd", "Pd", "Pd", "Pd", "Pd", "Pd", "I", "Pd", "Pd", "Pd", "Pd", "Pd", "Pd", "Pd", "Pd", "Pd", "Pd", "Pd", "Pd", "Pd", "Pd", "Pd", "Pd", "Pd", "Pd"], "cell": [[8.290332, 0.0, 0.0], [0.0, 8.290332, 0.0], [0.0, -0.829033, 21.45435]], "positions": [[0.696448, 4.893091, 16.163939], [2.076256, 0.829132, 17.317843], [0.693824, 3.053485, 17.939471], [2.078103, 5.438083, 18.43702], [0.695937, -0.60717, 19.128377], [2.077304, 1.675461, 19.895424], [0.69686, 4.015642, 20.46146], [2.084393, 6.329837, 21.056959], [0.701031, 1.115983, 0.372928], [2.082246, 3.413577, 1.005411], [0.722826, 5.798369, 1.531901], [2.097867, 8.054593, 2.285544], [0.727989, 1.92676, 3.07401], [2.107655, 4.406301, 3.540865], [0.712887, 6.710343, 4.165742], [2.090094, 2.584796, 5.351564], [2.077478, 7.168043, 15.635923], [0.69598, 1.238039, 15.02815], [2.078287, 3.481327, 14.343589], [0.696457, 5.809443, 13.644899], [2.077999, -0.161443, 13.04498], [0.696604, 2.132967, 12.39652], [2.077787, 4.433492, 11.718761], [0.69635, 6.743357, 11.075743], [2.07872, 0.750872, 10.442906], [0.69588, 3.06209, 9.797972], [2.078657, 5.363961, 9.11707], [0.70137, 7.659143, 8.476322], [2.082082, 1.685269, 7.877058], [0.69753, 4.019084, 7.172025], [2.080526, 6.249594, 6.467846], [0.696245, 0.333283, 5.896962], [3.459658, 4.896142, 16.162234], [4.84306, 0.829132, 17.317843], [3.459658, 3.055639, 17.935101], [4.841214, 5.438083, 18.43702], [3.459658, -0.607422, 19.117099], [4.842013, 1.675461, 19.895424], [3.459658, 4.01441, 20.462738], [4.834923, 6.329837, 21.056959], [3.459658, 1.124454, 0.36046], [4.837071, 3.413577, 1.005411], [3.459658, 5.763815, 1.553467], [4.821449, 8.054593, 2.285544], [3.459658, 1.998477, 3.045131], [4.811661, 4.406301, 3.540865], [3.459658, 6.677401, 4.151138], [4.829222, 2.584796, 5.351564], [4.841839, 7.168043, 15.635923], [3.459658, 1.238105, 15.027514], [4.841029, 3.481327, 14.343589], [3.459658, 5.810963, 13.643072], [4.841317, -0.161443, 13.04498], [3.459658, 2.13288, 12.39511], [4.841529, 4.433492, 11.718761], [3.459658, 6.743806, 11.072215], [4.840597, 0.750872, 10.442906], [3.459658, 3.065361, 9.79725], [4.840659, 5.363961, 9.11707], [3.459658, 7.652879, 8.466829], [4.837234, 1.685269, 7.877058], [3.459658, 4.012665, 7.167876], [4.83879, 6.249594, 6.467846], [3.459658, 0.305731, 5.879889], [6.222869, 4.893091, 16.163939], [7.604824, 0.825635, 17.318644], [6.225492, 3.053485, 17.939471], [7.604824, 5.438949, 18.437578], [6.223379, -0.60717, 19.128377], [7.604824, 1.677981, 19.911958], [6.222456, 4.015642, 20.46146], [7.604824, 6.33259, 21.056777], [6.218286, 1.115983, 0.372928], [7.604824, 3.407448, 1.025567], [6.19649, 5.798369, 1.531901], [7.604824, 8.052995, 2.28928], [6.191327, 1.92676, 3.07401], [7.604824, 4.419878, 3.506948], [6.206429, 6.710343, 4.165742], [7.604824, 2.604691, 5.339742], [7.604824, 7.166116, 15.636397], [6.223337, 1.238039, 15.02815], [7.604824, 3.48088, 14.344443], [6.222859, 5.809443, 13.644899], [7.604824, -0.162216, 13.047795], [6.222712, 2.132967, 12.39652], [7.604824, 4.432857, 11.72044], [6.222966, 6.743357, 11.075743], [7.604824, 0.749519, 10.448857], [6.223437, 3.06209, 9.797972], [7.604824, 5.36305, 9.122936], [6.217946, 7.659143, 8.476322], [7.604824, 1.687934, 7.87731], [6.221787, 4.019084, 7.172025], [7.604824, 6.290294, 6.5029], [6.223071, 0.333283, 5.896962]]}, "relaxed_by_dft_angstrom": {"symbols": ["Pd", "Pd", "Pd", "Pd", "Pd", "Pd", "Pd", "Pd", "Pd", "Pd", "Pd", "Pd", "Pd", "Pd", "Pd", "Pd", "Pd", "Pd", "Pd", "Pd", "Pd", "Pd", "Pd", "Pd", "Pd", "Pd", "Pd", "Pd", "Pd", "Pd", "Pd", "Pd", "Pd", "Pd", "Pd", "Pd", "Pd", "Pd", "Pd", "Pd", "Pd", "Pd", "Pd", "Pd", "Pd", "Pd", "Pd", "Pd", "Pd", "Pd", "Pd", "Pd", "Pd", "Pd", "Pd", "Pd", "Pd", "Pd", "Pd", "Pd", "Pd", "Pd", "Pd", "Pd", "Pd", "Pd", "Pd", "Pd", "Pd", "Pd", "Pd", "Pd", "Pd", "Pd", "Pd", "Pd", "Pd", "I", "Pd", "Pd", "Pd", "Pd", "Pd", "Pd", "Pd", "Pd", "Pd", "Pd", "Pd", "Pd", "Pd", "Pd", "Pd", "Pd", "Pd", "Pd"], "cell": [[8.290332, 0.0, 0.0], [0.0, 8.290332, 0.0], [0.0, -0.829033, 21.45435]], "positions": [[0.696098, 4.900125, 16.163555], [2.077281, 0.806509, 17.323301], [0.695002, 3.03858, 17.924848], [2.078507, 5.425153, 18.437416], [0.696865, -0.614895, 19.132899], [2.077558, 1.674692, 19.898437], [0.696481, 4.00931, 20.452201], [2.0829, 6.324491, 21.058807], [0.699513, 1.115677, 0.370353], [2.083647, 3.41393, 1.014409], [0.724111, 5.796852, 1.521679], [2.094408, 8.064429, 2.28497], [0.728068, 1.928767, 3.081984], [2.116021, 4.417336, 3.544372], [0.712011, 6.707767, 4.161618], [2.089941, 2.596496, 5.360067], [2.077742, 7.167816, 15.620035], [0.695572, 1.240572, 15.036969], [2.078528, 3.483935, 14.3487], [0.696904, 5.811754, 13.638044], [2.07829, -0.157581, 13.040621], [0.696684, 2.137071, 12.404522], [2.077592, 4.434359, 11.722217], [0.696252, 6.742395, 11.066371], [2.078723, 0.756306, 10.450551], [0.697136, 3.062196, 9.798959], [2.078405, 5.364928, 9.114782], [0.700752, 7.662564, 8.475845], [2.079028, 1.684645, 7.874934], [0.698503, 4.019069, 7.183086], [2.080191, 6.248445, 6.463392], [0.696694, 0.332261, 5.888878], [3.459658, 4.901997, 16.164018], [4.842035, 0.806509, 17.323301], [3.459658, 3.04414, 17.926228], [4.840809, 5.425153, 18.437416], [3.459658, -0.617068, 19.124476], [4.841758, 1.674692, 19.898437], [3.459658, 4.007624, 20.46273], [4.836416, 6.324491, 21.058807], [3.459658, 1.124589, 0.359745], [4.835669, 3.41393, 1.014409], [3.459658, 5.775424, 1.551884], [4.824908, 8.064429, 2.28497], [3.459658, 2.00135, 3.059096], [4.803295, 4.417336, 3.544372], [3.459658, 6.705634, 4.147004], [4.829376, 2.596496, 5.360067], [4.841574, 7.167816, 15.620035], [3.459658, 1.239227, 15.036758], [4.840788, 3.483935, 14.3487], [3.459658, 5.81145, 13.636636], [4.841026, -0.157581, 13.040621], [3.459658, 2.13829, 12.402098], [4.841724, 4.434359, 11.722217], [3.459658, 6.742299, 11.065001], [4.840594, 0.756306, 10.450551], [3.459658, 3.065723, 9.794967], [4.840911, 5.364928, 9.114782], [3.459658, 7.65352, 8.470854], [4.840289, 1.684645, 7.874934], [3.459658, 4.014569, 7.175792], [4.839126, 6.248445, 6.463392], [3.459658, 0.315043, 5.886766], [6.223219, 4.900125, 16.163555], [7.604824, 0.803162, 17.324278], [6.224314, 3.03858, 17.924848], [7.604824, 5.424844, 18.43573], [6.222451, -0.614895, 19.132899], [7.604824, 1.678024, 19.912237], [6.222835, 4.00931, 20.452201], [7.604824, 6.329432, 21.052712], [6.219803, 1.115677, 0.370353], [7.604824, 3.404172, 1.027893], [6.195205, 5.796852, 1.521679], [7.604824, 8.050185, 2.284951], [6.191248, 1.928767, 3.081984], [7.604824, 4.419359, 3.495022], [6.207305, 6.707767, 4.161618], [7.604824, 2.615269, 5.346621], [7.604824, 7.166635, 15.619958], [6.223744, 1.240572, 15.036969], [7.604824, 3.48471, 14.347191], [6.222412, 5.811754, 13.638044], [7.604824, -0.158818, 13.043747], [6.222632, 2.137071, 12.404522], [7.604824, 4.433613, 11.723322], [6.223065, 6.742395, 11.066371], [7.604824, 0.754906, 10.455077], [6.22218, 3.062196, 9.798959], [7.604824, 5.36221, 9.119771], [6.218564, 7.662564, 8.475845], [7.604824, 1.691659, 7.879242], [6.220813, 4.019069, 7.183086], [7.604824, 6.292438, 6.505616], [6.222623, 0.332261, 5.888878]]}}, {"cell": "Σ9(221) tilt boundary with one I", "site": "in place of one Pd, 0.1 Å from site 4, with like sites only 2.76 Å apart, 11 neighbours at 2.76–2.86 Å and the next at 3.58", "energy_from_the_grain_eV": -0.342, "k_mesh": [4, 4, 2], "energy_eV": -671165.0782428137, "stress_GPa": [[0.398, -0.0, -0.0], [-0.0, -0.6406, 0.0087], [-0.0, 0.0087, -1.5219]], "total_site_moment_bohr_magnetons": 0.0, "start_made_by": "relaxation in the learned potential PET-OMat", "start_angstrom": {"symbols": ["Pd", "Pd", "Pd", "Pd", "Pd", "Pd", "Pd", "Pd", "Pd", "Pd", "Pd", "Pd", "Pd", "Pd", "Pd", "Pd", "Pd", "Pd", "Pd", "Pd", "Pd", "Pd", "Pd", "Pd", "Pd", "Pd", "Pd", "Pd", "Pd", "Pd", "Pd", "Pd", "Pd", "Pd", "Pd", "Pd", "Pd", "Pd", "Pd", "Pd", "Pd", "Pd", "Pd", "Pd", "Pd", "Pd", "Pd", "Pd", "Pd", "Pd", "Pd", "Pd", "Pd", "Pd", "Pd", "Pd", "Pd", "Pd", "Pd", "Pd", "Pd", "Pd", "Pd", "Pd", "Pd", "Pd", "Pd", "Pd", "Pd", "Pd", "Pd", "Pd", "Pd", "Pd", "Pd", "Pd", "Pd", "Pd", "Pd", "Pd", "Pd", "I", "Pd", "Pd", "Pd", "Pd", "Pd", "Pd", "Pd", "Pd", "Pd", "Pd", "Pd", "Pd", "Pd", "Pd"], "cell": [[8.290332, 0.0, 0.0], [0.0, 8.290332, 0.0], [0.0, -0.829033, 21.45435]], "positions": [[0.710429, 4.832344, 16.163904], [2.077936, 0.818099, 17.354854], [0.701451, 3.064295, 17.990977], [2.077936, 5.46306, 18.44931], [0.697007, -0.597222, 19.174015], [2.077936, 1.693023, 19.937089], [0.694631, 4.050909, 20.495038], [2.077936, 6.347685, 21.113937], [0.69718, 1.145599, 0.408193], [2.077936, 3.460429, 1.022417], [0.694878, 5.804118, 1.590332], [2.077936, 8.096347, 2.346436], [0.697081, 2.047902, 3.038959], [2.077936, 4.430138, 3.554699], [0.696948, 6.665892, 4.158146], [2.077936, 2.57719, 5.317274], [2.077936, 7.135426, 15.660258], [0.7345, 1.211054, 15.028082], [2.077936, 3.469081, 14.300064], [0.701681, 5.794643, 13.639157], [2.077936, -0.183126, 13.025851], [0.700919, 2.114927, 12.356998], [2.077936, 4.427193, 11.688473], [0.697923, 6.730203, 11.047598], [2.077936, 0.732617, 10.407961], [0.695374, 3.051006, 9.76281], [2.077936, 5.345674, 9.083481], [0.697513, 7.639797, 8.437868], [2.077936, 1.671556, 7.841584], [0.69552, 3.996866, 7.133513], [2.077936, 6.238348, 6.45043], [0.697288, 0.309576, 5.853951], [3.445444, 4.832344, 16.163904], [4.832024, 0.84399, 17.361236], [3.454421, 3.064295, 17.990977], [4.837853, 5.466495, 18.442867], [3.458865, -0.597222, 19.174015], [4.839756, 1.694414, 19.946215], [3.461241, 4.050909, 20.495038], [4.839824, 6.355669, 21.10769], [3.458693, 1.145599, 0.408193], [4.840641, 3.460008, 1.031085], [3.460995, 5.804118, 1.590332], [4.840769, 8.098066, 2.347417], [3.458791, 2.047902, 3.038959], [4.841217, 4.431492, 3.559214], [3.458924, 6.665892, 4.158146], [4.84005, 2.575454, 5.316233], [4.817171, 7.095179, 15.699264], [3.421372, 1.211054, 15.028082], [4.825067, 3.486293, 14.302025], [3.454191, 5.794643, 13.639157], [4.82428, -0.195649, 13.023584], [3.454953, 2.114927, 12.356998], [4.837456, 4.433719, 11.683086], [3.45795, 6.730203, 11.047598], [4.838817, 0.733162, 10.399757], [3.460498, 3.051006, 9.76281], [4.840712, 5.35261, 9.081224], [3.458359, 7.639797, 8.437868], [4.84133, 1.671873, 7.837179], [3.460353, 3.996866, 7.133513], [4.840321, 6.241173, 6.448704], [3.458584, 0.309576, 5.853951], [6.223102, 4.834852, 16.171081], [7.61418, 0.84399, 17.361236], [6.223102, 3.09058, 18.035845], [7.608351, 5.466495, 18.442867], [6.223102, -0.594932, 19.173392], [7.606448, 1.694414, 19.946215], [6.223102, 4.058277, 20.517241], [7.60638, 6.355669, 21.10769], [6.223102, 1.146984, 0.410348], [7.605564, 3.460008, 1.031085], [6.223102, 5.808863, 1.595016], [7.605435, 8.098066, 2.347417], [6.223102, 2.047264, 3.041338], [7.604987, 4.431492, 3.559214], [6.223102, 6.666467, 4.159004], [7.606154, 2.575454, 5.316233], [7.629033, 7.095179, 15.699264], [6.223102, 1.203324, 15.009496], [7.621137, 3.486293, 14.302025], [6.223102, 5.793957, 13.638103], [7.621924, -0.195649, 13.023584], [6.223102, 2.134125, 12.313461], [7.608749, 4.433719, 11.683086], [6.223102, 6.730985, 11.043314], [7.607387, 0.733162, 10.399757], [6.223102, 3.058374, 9.748693], [7.605492, 5.35261, 9.081224], [6.223102, 7.641503, 8.434741], [7.604874, 1.671873, 7.837179], [6.223102, 4.001451, 7.125418], [7.605883, 6.241173, 6.448704], [6.223102, 0.310958, 5.851808]]}, "relaxed_by_dft_angstrom": {"symbols": ["Pd", "Pd", "Pd", "Pd", "Pd", "Pd", "Pd", "Pd", "Pd", "Pd", "Pd", "Pd", "Pd", "Pd", "Pd", "Pd", "Pd", "Pd", "Pd", "Pd", "Pd", "Pd", "Pd", "Pd", "Pd", "Pd", "Pd", "Pd", "Pd", "Pd", "Pd", "Pd", "Pd", "Pd", "Pd", "Pd", "Pd", "Pd", "Pd", "Pd", "Pd", "Pd", "Pd", "Pd", "Pd", "Pd", "Pd", "Pd", "Pd", "Pd", "Pd", "Pd", "Pd", "Pd", "Pd", "Pd", "Pd", "Pd", "Pd", "Pd", "Pd", "Pd", "Pd", "Pd", "Pd", "Pd", "Pd", "Pd", "Pd", "Pd", "Pd", "Pd", "Pd", "Pd", "Pd", "Pd", "Pd", "Pd", "Pd", "Pd", "Pd", "I", "Pd", "Pd", "Pd", "Pd", "Pd", "Pd", "Pd", "Pd", "Pd", "Pd", "Pd", "Pd", "Pd", "Pd"], "cell": [[8.290332, 0.0, 0.0], [0.0, 8.290332, 0.0], [0.0, -0.829033, 21.45435]], "positions": [[0.707983, 4.838879, 16.165101], [2.077936, 0.803551, 17.356471], [0.704155, 3.057616, 17.98767], [2.077936, 5.452573, 18.450131], [0.696569, -0.606077, 19.1748], [2.077936, 1.688557, 19.936319], [0.694969, 4.047232, 20.494516], [2.077936, 6.347452, 21.115889], [0.697653, 1.147587, 0.406887], [2.077936, 3.461683, 1.026838], [0.695083, 5.805739, 1.589122], [2.077936, 8.1057, 2.343116], [0.697286, 2.05955, 3.043344], [2.077936, 4.440004, 3.562462], [0.697628, 6.683463, 4.151636], [2.077936, 2.576995, 5.320447], [2.077936, 7.133727, 15.640452], [0.737615, 1.223182, 15.030989], [2.077936, 3.477189, 14.303571], [0.700379, 5.791119, 13.630876], [2.077936, -0.186393, 13.021884], [0.701358, 2.119734, 12.364248], [2.077936, 4.427616, 11.687782], [0.698035, 6.72776, 11.036649], [2.077936, 0.73631, 10.41976], [0.696235, 3.049285, 9.762313], [2.077936, 5.342867, 9.077859], [0.697505, 7.637063, 8.440697], [2.077936, 1.668726, 7.848465], [0.695854, 3.995526, 7.13398], [2.077936, 6.23842, 6.442129], [0.696722, 0.312241, 5.864493], [3.44789, 4.838879, 16.165101], [4.83062, 0.831514, 17.367908], [3.451717, 3.057616, 17.98767], [4.838831, 5.456063, 18.442983], [3.459303, -0.606077, 19.1748], [4.840532, 1.6904, 19.950993], [3.460903, 4.047232, 20.494516], [4.838693, 6.353775, 21.112712], [3.45822, 1.147587, 0.406887], [4.840417, 3.462449, 1.035583], [3.460789, 5.805739, 1.589122], [4.84058, 8.107226, 2.344877], [3.458586, 2.05955, 3.043344], [4.840918, 4.442318, 3.565721], [3.458244, 6.683463, 4.151636], [4.839866, 2.576968, 5.318611], [4.81629, 7.095968, 15.684156], [3.418257, 1.223182, 15.030989], [4.828852, 3.487843, 14.301876], [3.455493, 5.791119, 13.630876], [4.820591, -0.198582, 13.011523], [3.454515, 2.119734, 12.364248], [4.838598, 4.434223, 11.682111], [3.457837, 6.72776, 11.036649], [4.839704, 0.735937, 10.405069], [3.459637, 3.049285, 9.762313], [4.840905, 5.347174, 9.074059], [3.458367, 7.637063, 8.440697], [4.841018, 1.670913, 7.843096], [3.460018, 3.995526, 7.13398], [4.840731, 6.239895, 6.438245], [3.45915, 0.312241, 5.864493], [6.223102, 4.836898, 16.175428], [7.615584, 0.831514, 17.367908], [6.223102, 3.081744, 18.037395], [7.607373, 5.456063, 18.442983], [6.223102, -0.604498, 19.185011], [7.605672, 1.6904, 19.950993], [6.223102, 4.056104, 20.517089], [7.607511, 6.353775, 21.112712], [6.223102, 1.149053, 0.412996], [7.605787, 3.462449, 1.035583], [6.223102, 5.810883, 1.594291], [7.605624, 8.107226, 2.344877], [6.223102, 2.058689, 3.047191], [7.605286, 4.442318, 3.565721], [6.223102, 6.684866, 4.151816], [7.606338, 2.576968, 5.318611], [7.629914, 7.095968, 15.684156], [6.223102, 1.168786, 15.012614], [7.617352, 3.487843, 14.301876], [6.223102, 5.792034, 13.628063], [7.625613, -0.198582, 13.011523], [6.223102, 2.134679, 12.324913], [7.607606, 4.434223, 11.682111], [6.223102, 6.727045, 11.028694], [7.6065, 0.735937, 10.405069], [6.223102, 3.055951, 9.75119], [7.605299, 5.347174, 9.074059], [6.223102, 7.639552, 8.434177], [7.605186, 1.670913, 7.843096], [6.223102, 3.99874, 7.127156], [7.605473, 6.239895, 6.438245], [6.223102, 0.314021, 5.859774]]}}, {"cell": "clean Σ5(100) twist boundary", "k_mesh": [4, 4, 2], "energy_eV": -698565.9906423743, "stress_GPa": [[2.1605, 0.0, -0.0], [0.0, 2.1605, -0.0], [-0.0, -0.0, -0.3227]], "total_site_moment_bohr_magnetons": 0.0, "start_made_by": "relaxation in the learned potential PET-OMat", "start_angstrom": {"symbols": ["Pd", "Pd", "Pd", "Pd", "Pd", "Pd", "Pd", "Pd", "Pd", "Pd", "Pd", "Pd", "Pd", "Pd", "Pd", "Pd", "Pd", "Pd", "Pd", "Pd", "Pd", "Pd", "Pd", "Pd", "Pd", "Pd", "Pd", "Pd", "Pd", "Pd", "Pd", "Pd", "Pd", "Pd", "Pd", "Pd", "Pd", "Pd", "Pd", "Pd", "Pd", "Pd", "Pd", "Pd", "Pd", "Pd", "Pd", "Pd", "Pd", "Pd", "Pd", "Pd", "Pd", "Pd", "Pd", "Pd", "Pd", "Pd", "Pd", "Pd", "Pd", "Pd", "Pd", "Pd", "Pd", "Pd", "Pd", "Pd", "Pd", "Pd", "Pd", "Pd", "Pd", "Pd", "Pd", "Pd", "Pd", "Pd", "Pd", "Pd", "Pd", "Pd", "Pd", "Pd", "Pd", "Pd", "Pd", "Pd", "Pd", "Pd", "Pd", "Pd", "Pd", "Pd", "Pd", "Pd", "Pd", "Pd", "Pd", "Pd"], "cell": [[8.290332, -2.763444, 0.0], [2.763444, 8.290332, 0.0], [0.0, 0.0, 20.149965]], "positions": [[8.56476, 2.975949, 16.29639], [3.108449, 2.921573, 16.29639], [2.983496, 5.668816, 16.29639], [0.290629, 0.087552, 16.29639], [8.57286, 0.150028, 16.052648], [9.954582, 4.295194, 18.255777], [4.441888, 4.322598, 18.193083], [7.218542, 1.517556, 18.193083], [1.636847, 1.545944, 18.193083], [1.650056, 4.267791, 18.193083], [0.291042, 0.158407, 0.010565], [8.57286, 0.150028, 0.010565], [8.564347, 2.905094, 0.010565], [3.037594, 2.921986, 0.010565], [3.054351, 5.668403, 0.010565], [1.636847, 1.545944, 1.978013], [1.650056, 4.267791, 1.978013], [9.954582, 4.295194, 1.915319], [4.441888, 4.322598, 1.978013], [7.218542, 1.517556, 1.978013], [3.108449, 2.921573, 3.874706], [2.983496, 5.668816, 3.874706], [5.817517, 2.850996, 3.874706], [8.57286, 0.150028, 4.118448], [8.56476, 2.975949, 3.874706], [8.25255, 2.039318, 13.949689], [2.171818, 3.233783, 13.949689], [9.954582, 4.295194, 14.193431], [6.683571, -0.170282, 13.949689], [0.602839, 1.024183, 13.949689], [1.945682, 5.154667, 12.052995], [4.146263, 3.435722, 12.052995], [6.331666, 1.813182, 12.052995], [8.57286, 0.150028, 11.990302], [8.050611, 4.013763, 12.052995], [6.626639, -0.1281, 10.085548], [0.560657, 0.967251, 10.085548], [8.294732, 2.09625, 10.085548], [2.22875, 3.191601, 10.085548], [9.954582, 4.295194, 10.085548], [8.57286, 0.150028, 8.180794], [2.523723, 1.250319, 8.118101], [1.945682, 5.154667, 8.118101], [4.146263, 3.435722, 8.118101], [6.331666, 1.813182, 8.118101], [2.171818, 3.233783, 6.221407], [9.954582, 4.295194, 5.977665], [6.683571, -0.170282, 6.221407], [0.602839, 1.024183, 6.221407], [8.25255, 2.039318, 6.221407], [3.037872, 0.212505, 16.29639], [8.635337, 5.685017, 16.29639], [5.74694, 0.141928, 16.29639], [5.817517, 2.850996, 16.29639], [5.809416, 5.676916, 16.052648], [4.427694, 1.53175, 18.255777], [7.205332, -1.20429, 18.193083], [4.455098, 7.044445, 18.193083], [7.163735, 4.309388, 18.193083], [4.4135, -1.259097, 18.193083], [5.81793, 2.921851, 0.010565], [5.809416, 5.676916, 0.010565], [3.037459, 0.14165, 0.010565], [8.564482, 5.68543, 0.010565], [5.817795, 0.141515, 0.010565], [7.163735, 4.309388, 1.978013], [4.4135, -1.259097, 1.978013], [4.427694, 1.53175, 1.915319], [7.205332, -1.20429, 1.978013], [4.455098, 7.044445, 1.978013], [8.635337, 5.685017, 3.874706], [5.74694, 0.141928, 3.874706], [0.290629, 0.087552, 3.874706], [5.809416, 5.676916, 4.118448], [3.037872, 0.212505, 3.874706], [2.725662, -0.724126, 13.949689], [7.698706, 5.997227, 13.949689], [4.427694, 1.53175, 14.193431], [3.920127, 5.356606, 13.949689], [6.129727, 3.787627, 13.949689], [4.709126, -0.372221, 12.052995], [6.909707, -2.091166, 12.052995], [3.568222, 7.34007, 12.052995], [5.809416, 5.676916, 11.990302], [2.523723, 1.250319, 12.052995], [3.863195, 5.398788, 10.085548], [6.087545, 3.730695, 10.085548], [2.767844, -0.667194, 10.085548], [7.755638, 5.955045, 10.085548], [4.427694, 1.53175, 10.085548], [5.809416, 5.676916, 8.180794], [8.050611, 4.013763, 8.118101], [4.709126, -0.372221, 8.118101], [6.909707, -2.091166, 8.118101], [3.568222, 7.34007, 8.118101], [7.698706, 5.997227, 6.221407], [4.427694, 1.53175, 5.977665], [3.920127, 5.356606, 6.221407], [6.129727, 3.787627, 6.221407], [2.725662, -0.724126, 6.221407]]}, "relaxed_by_dft_angstrom": {"symbols": ["Pd", "Pd", "Pd", "Pd", "Pd", "Pd", "Pd", "Pd", "Pd", "Pd", "Pd", "Pd", "Pd", "Pd", "Pd", "Pd", "Pd", "Pd", "Pd", "Pd", "Pd", "Pd", "Pd", "Pd", "Pd", "Pd", "Pd", "Pd", "Pd", "Pd", "Pd", "Pd", "Pd", "Pd", "Pd", "Pd", "Pd", "Pd", "Pd", "Pd", "Pd", "Pd", "Pd", "Pd", "Pd", "Pd", "Pd", "Pd", "Pd", "Pd", "Pd", "Pd", "Pd", "Pd", "Pd", "Pd", "Pd", "Pd", "Pd", "Pd", "Pd", "Pd", "Pd", "Pd", "Pd", "Pd", "Pd", "Pd", "Pd", "Pd", "Pd", "Pd", "Pd", "Pd", "Pd", "Pd", "Pd", "Pd", "Pd", "Pd", "Pd", "Pd", "Pd", "Pd", "Pd", "Pd", "Pd", "Pd", "Pd", "Pd", "Pd", "Pd", "Pd", "Pd", "Pd", "Pd", "Pd", "Pd", "Pd", "Pd"], "cell": [[8.290332, -2.763444, 0.0], [2.763444, 8.290332, 0.0], [0.0, 0.0, 20.149965]], "positions": [[8.561936, 2.984952, 16.293233], [3.117452, 2.924397, 16.293233], [2.974493, 5.665992, 16.293233], [0.293453, 0.078549, 16.293233], [8.57286, 0.150028, 16.050389], [9.954582, 4.295194, 18.257148], [4.439693, 4.324836, 18.194437], [7.22078, 1.519752, 18.194437], [1.634609, 1.543749, 18.194437], [1.652252, 4.265553, 18.194437], [0.287101, 0.160391, 0.010565], [8.57286, 0.150028, 0.010565], [8.568288, 2.90311, 0.010565], [3.03561, 2.918045, 0.010565], [3.056334, 5.672344, 0.010565], [1.634609, 1.543749, 1.976659], [1.652252, 4.265553, 1.976659], [9.954582, 4.295194, 1.913948], [4.439693, 4.324836, 1.976659], [7.22078, 1.519752, 1.976659], [3.117452, 2.924397, 3.877863], [2.974493, 5.665992, 3.877863], [5.820341, 2.841993, 3.877863], [8.57286, 0.150028, 4.120707], [8.561936, 2.984952, 3.877863], [8.244889, 2.03381, 13.952845], [2.16631, 3.241444, 13.952845], [9.954582, 4.295194, 14.19569], [6.689079, -0.177943, 13.952845], [0.6105, 1.029691, 13.952845], [1.948781, 5.15514, 12.051642], [4.143164, 3.435249, 12.051642], [6.331193, 1.816281, 12.051642], [8.57286, 0.150028, 11.988931], [8.051084, 4.010664, 12.051642], [6.627417, -0.123757, 10.085548], [0.556313, 0.968029, 10.085548], [8.299075, 2.095472, 10.085548], [2.227972, 3.187257, 10.085548], [9.954582, 4.295194, 10.085548], [8.57286, 0.150028, 8.182165], [2.524196, 1.24722, 8.119454], [1.948781, 5.15514, 8.119454], [4.143164, 3.435249, 8.119454], [6.331193, 1.816281, 8.119454], [2.16631, 3.241444, 6.21825], [9.954582, 4.295194, 5.975406], [6.689079, -0.177943, 6.21825], [0.6105, 1.029691, 6.21825], [8.244889, 2.03381, 6.21825], [3.035048, 0.221508, 16.293233], [8.64434, 5.687841, 16.293233], [5.737937, 0.139104, 16.293233], [5.820341, 2.841993, 16.293233], [5.809416, 5.676916, 16.050389], [4.427694, 1.53175, 18.257148], [7.203137, -1.202052, 18.194437], [4.457336, 7.04664, 18.194437], [7.161497, 4.307193, 18.194437], [4.415696, -1.261335, 18.194437], [5.813989, 2.923835, 0.010565], [5.809416, 5.676916, 0.010565], [3.0414, 0.139666, 0.010565], [8.562498, 5.681489, 0.010565], [5.819778, 0.145456, 0.010565], [7.161497, 4.307193, 1.976659], [4.415696, -1.261335, 1.976659], [4.427694, 1.53175, 1.913948], [7.203137, -1.202052, 1.976659], [4.457336, 7.04664, 1.976659], [8.64434, 5.687841, 3.877863], [5.737937, 0.139104, 3.877863], [0.293453, 0.078549, 3.877863], [5.809416, 5.676916, 4.120707], [3.035048, 0.221508, 3.877863], [2.718001, -0.729634, 13.952845], [7.693198, 6.004888, 13.952845], [4.427694, 1.53175, 14.19569], [3.925635, 5.348945, 13.952845], [6.137388, 3.793135, 13.952845], [4.712225, -0.371748, 12.051642], [6.906608, -2.091639, 12.051642], [3.567749, 7.343169, 12.051642], [5.809416, 5.676916, 11.988931], [2.524196, 1.24722, 12.051642], [3.863973, 5.403131, 10.085548], [6.083201, 3.731473, 10.085548], [2.772187, -0.667972, 10.085548], [7.75486, 5.950701, 10.085548], [4.427694, 1.53175, 10.085548], [5.809416, 5.676916, 8.182165], [8.051084, 4.010664, 8.119454], [4.712225, -0.371748, 8.119454], [6.906608, -2.091639, 8.119454], [3.567749, 7.343169, 8.119454], [7.693198, 6.004888, 6.21825], [4.427694, 1.53175, 5.975406], [3.925635, 5.348945, 6.21825], [6.137388, 3.793135, 6.21825], [2.718001, -0.729634, 6.21825]]}}, {"cell": "Σ5(100) twist boundary with one I", "site": "in place of one Pd, 0.0 Å from site 1, with like sites only 2.55 Å apart, 10 neighbours at 2.56–2.93 Å and the next at 3.58", "energy_from_the_grain_eV": -0.766, "k_mesh": [4, 4, 2], "energy_eV": -699108.3000422312, "stress_GPa": [[1.3079, 0.0067, 0.0161], [0.0067, 1.2877, 0.067], [0.0161, 0.067, -1.2318]], "total_site_moment_bohr_magnetons": 0.0, "start_made_by": "relaxation in the learned potential PET-OMat", "start_angstrom": {"symbols": ["Pd", "Pd", "Pd", "Pd", "Pd", "Pd", "Pd", "Pd", "Pd", "Pd", "Pd", "Pd", "Pd", "Pd", "Pd", "Pd", "Pd", "Pd", "Pd", "Pd", "Pd", "Pd", "Pd", "Pd", "Pd", "Pd", "Pd", "Pd", "Pd", "Pd", "Pd", "Pd", "Pd", "Pd", "Pd", "Pd", "Pd", "Pd", "Pd", "Pd", "Pd", "Pd", "Pd", "Pd", "Pd", "Pd", "Pd", "Pd", "Pd", "Pd", "Pd", "I", "Pd", "Pd", "Pd", "Pd", "Pd", "Pd", "Pd", "Pd", "Pd", "Pd", "Pd", "Pd", "Pd", "Pd", "Pd", "Pd", "Pd", "Pd", "Pd", "Pd", "Pd", "Pd", "Pd", "Pd", "Pd", "Pd", "Pd", "Pd", "Pd", "Pd", "Pd", "Pd", "Pd", "Pd", "Pd", "Pd", "Pd", "Pd", "Pd", "Pd", "Pd", "Pd", "Pd", "Pd", "Pd", "Pd", "Pd", "Pd"], "cell": [[8.290332, -2.763444, 0.0], [2.763444, 8.290332, 0.0], [0.0, 0.0, 20.149965]], "positions": [[8.541366, 2.948487, 16.287883], [3.100766, 2.914533, 16.298836], [2.953051, 5.634271, 16.28858], [0.305779, 0.058838, 16.270012], [8.582054, 0.154133, 16.045891], [9.970797, 4.25453, 18.304099], [4.411443, 4.321783, 18.218204], [7.207397, 1.523702, 18.216166], [1.635065, 1.530751, 18.209332], [1.637487, 4.244158, 18.215554], [0.287949, 0.154579, 0.039055], [8.568078, 0.143753, 0.035126], [8.559862, 2.888981, 0.044279], [3.027188, 2.910685, 0.040018], [3.051688, 5.657421, 0.04379], [1.626412, 1.542136, 2.000684], [1.647446, 4.260591, 2.002916], [9.950842, 4.290635, 1.932609], [4.435875, 4.319618, 2.00441], [7.214342, 1.515208, 1.998678], [3.114664, 2.921081, 3.893429], [2.967481, 5.663219, 3.894552], [5.817909, 2.83809, 3.893433], [8.567451, 0.151402, 4.135922], [8.555939, 2.987122, 3.889433], [8.267283, 2.042098, 13.916798], [2.184544, 3.256621, 13.943878], [10.00579, 4.261277, 14.133019], [6.715667, -0.134131, 13.915594], [0.621717, 1.058804, 13.930086], [1.965443, 5.158345, 12.023572], [4.155673, 3.447291, 12.03713], [6.337727, 1.829847, 12.028052], [8.592059, 0.160949, 11.961471], [8.058685, 4.02098, 12.037015], [6.634331, -0.115399, 10.077483], [0.571017, 0.9774, 10.074805], [8.307798, 2.105035, 10.071821], [2.2422, 3.196865, 10.070843], [9.964882, 4.307137, 10.07846], [8.580034, 0.157512, 8.180953], [2.53471, 1.25634, 8.11594], [1.95634, 5.16764, 8.117883], [4.152554, 3.445737, 8.114384], [6.337414, 1.826371, 8.118105], [2.169748, 3.254632, 6.225018], [9.956908, 4.302769, 5.98085], [6.69634, -0.167704, 6.224787], [0.618927, 1.039309, 6.221727], [8.249741, 2.04271, 6.226308], [3.02906, 0.229991, 16.295933], [8.620557, 5.668317, 16.323681], [5.746745, 0.188732, 16.276331], [5.790077, 2.864272, 16.299268], [5.727686, 5.687164, 16.042955], [4.421022, 1.540595, 18.274319], [7.214798, -1.187911, 18.223161], [4.442827, 7.040146, 18.211931], [7.128629, 4.292798, 18.240239], [4.387402, -1.233847, 18.229457], [5.801252, 2.921285, 0.038564], [5.792676, 5.676415, 0.042384], [3.032503, 0.141999, 0.034848], [8.556777, 5.680448, 0.040501], [5.812295, 0.152187, 0.039236], [7.154452, 4.304712, 1.994928], [4.408036, -1.261451, 1.994172], [4.419153, 1.528071, 1.938999], [7.19828, -1.203578, 1.995052], [4.451111, 7.043249, 1.999292], [8.63981, 5.685917, 3.885414], [5.730859, 0.133778, 3.892551], [0.286905, 0.075819, 3.891932], [5.806752, 5.678843, 4.134201], [3.028462, 0.221246, 3.89161], [2.712805, -0.707164, 13.946683], [7.70698, 6.01896, 13.958812], [4.428654, 1.538255, 14.184802], [3.936518, 5.352595, 13.936985], [6.141508, 3.782564, 13.943995], [4.718448, -0.363548, 12.043026], [6.919894, -2.078488, 12.036368], [3.58814, 7.354985, 12.032477], [5.825088, 5.686847, 11.985991], [2.541349, 1.260744, 12.038003], [3.87665, 5.414009, 10.07398], [6.092694, 3.744854, 10.077864], [2.786258, -0.659524, 10.078926], [7.764815, 5.960449, 10.079392], [4.436619, 1.544117, 10.073946], [5.819288, 5.686149, 8.180332], [8.059346, 4.022233, 8.118207], [4.721164, -0.362775, 8.1182], [6.914948, -2.083108, 8.117506], [3.575966, 7.353706, 8.118859], [7.699587, 6.016935, 6.221468], [4.430791, 1.538643, 5.980824], [3.932994, 5.359566, 6.224908], [6.146317, 3.80398, 6.221463], [2.723662, -0.722614, 6.226369]]}, "relaxed_by_dft_angstrom": {"symbols": ["Pd", "Pd", "Pd", "Pd", "Pd", "Pd", "Pd", "Pd", "Pd", "Pd", "Pd", "Pd", "Pd", "Pd", "Pd", "Pd", "Pd", "Pd", "Pd", "Pd", "Pd", "Pd", "Pd", "Pd", "Pd", "Pd", "Pd", "Pd", "Pd", "Pd", "Pd", "Pd", "Pd", "Pd", "Pd", "Pd", "Pd", "Pd", "Pd", "Pd", "Pd", "Pd", "Pd", "Pd", "Pd", "Pd", "Pd", "Pd", "Pd", "Pd", "Pd", "I", "Pd", "Pd", "Pd", "Pd", "Pd", "Pd", "Pd", "Pd", "Pd", "Pd", "Pd", "Pd", "Pd", "Pd", "Pd", "Pd", "Pd", "Pd", "Pd", "Pd", "Pd", "Pd", "Pd", "Pd", "Pd", "Pd", "Pd", "Pd", "Pd", "Pd", "Pd", "Pd", "Pd", "Pd", "Pd", "Pd", "Pd", "Pd", "Pd", "Pd", "Pd", "Pd", "Pd", "Pd", "Pd", "Pd", "Pd", "Pd"], "cell": [[8.290332, -2.763444, 0.0], [2.763444, 8.290332, 0.0], [0.0, 0.0, 20.149965]], "positions": [[8.552446, 2.933691, 16.300522], [3.104162, 2.910195, 16.296872], [2.963488, 5.624032, 16.286435], [0.314056, 0.053889, 16.268944], [8.589141, 0.158227, 16.047843], [9.973739, 4.251045, 18.305011], [4.413462, 4.319362, 18.221214], [7.207353, 1.52154, 18.228523], [1.641328, 1.530311, 18.215581], [1.641606, 4.240443, 18.221645], [0.289469, 0.15296, 0.042138], [8.567846, 0.138871, 0.037388], [8.559312, 2.887547, 0.045402], [3.030257, 2.909483, 0.044301], [3.051133, 5.657106, 0.0457], [1.626059, 1.540779, 2.003323], [1.645722, 4.25893, 2.003257], [9.94978, 4.289936, 1.931189], [4.436548, 4.32196, 2.007732], [7.21312, 1.5141, 1.998972], [3.114558, 2.919906, 3.893682], [2.966501, 5.663663, 3.896553], [5.81919, 2.838277, 3.894638], [8.567998, 0.151841, 4.13598], [8.556911, 2.984882, 3.888496], [8.256046, 2.054443, 13.921956], [2.177629, 3.264655, 13.946572], [10.005199, 4.263124, 14.130529], [6.705059, -0.122377, 13.90603], [0.617542, 1.06306, 13.930534], [1.959727, 5.16196, 12.023566], [4.148212, 3.446745, 12.033217], [6.334271, 1.831802, 12.021964], [8.59193, 0.167708, 11.963695], [8.053839, 4.020192, 12.034889], [6.636029, -0.116268, 10.078305], [0.571253, 0.97772, 10.074084], [8.306025, 2.106818, 10.068261], [2.238224, 3.199475, 10.06946], [9.964808, 4.307036, 10.076883], [8.581596, 0.156953, 8.178646], [2.535443, 1.256378, 8.114697], [1.95552, 5.168581, 8.115025], [4.152634, 3.445729, 8.113909], [6.337666, 1.824542, 8.117085], [2.171797, 3.253724, 6.224688], [9.957873, 4.303417, 5.980173], [6.697879, -0.170549, 6.224608], [0.622161, 1.037283, 6.221522], [8.250585, 2.041403, 6.225812], [3.025647, 0.2313, 16.292851], [8.620186, 5.658156, 16.309878], [5.756589, 0.191687, 16.280681], [5.797916, 2.861352, 16.297106], [5.721787, 5.68827, 16.04634], [4.421961, 1.543828, 18.275639], [7.217532, -1.192479, 18.219726], [4.442922, 7.039975, 18.218994], [7.131176, 4.297092, 18.23876], [4.387221, -1.227414, 18.230254], [5.804253, 2.926841, 0.040692], [5.793425, 5.679419, 0.045187], [3.034749, 0.140521, 0.039877], [8.556553, 5.681313, 0.03416], [5.811039, 0.152316, 0.039748], [7.155514, 4.306638, 1.995615], [4.408222, -1.260816, 1.997048], [4.420061, 1.529374, 1.941651], [7.19636, -1.205306, 1.994319], [4.450135, 7.043561, 2.004115], [8.639206, 5.682667, 3.884834], [5.729964, 0.133489, 3.893588], [0.284221, 0.077564, 3.892089], [5.808381, 5.679055, 4.1343], [3.027482, 0.221824, 3.896025], [2.715651, -0.704856, 13.942601], [7.702361, 6.014515, 13.950349], [4.424345, 1.53877, 14.180838], [3.931227, 5.360653, 13.930091], [6.123707, 3.781698, 13.938378], [4.714146, -0.361304, 12.03796], [6.924857, -2.076398, 12.036904], [3.588255, 7.356184, 12.029589], [5.822966, 5.685126, 11.984555], [2.536685, 1.264166, 12.037476], [3.875571, 5.413873, 10.072861], [6.091556, 3.746434, 10.074953], [2.784495, -0.660571, 10.077357], [7.766865, 5.961269, 10.082534], [4.434668, 1.543478, 10.071358], [5.820776, 5.685978, 8.180385], [8.059414, 4.023006, 8.116529], [4.722346, -0.36468, 8.119014], [6.917125, -2.083688, 8.116567], [3.577034, 7.352591, 8.117681], [7.701616, 6.014432, 6.221844], [4.433628, 1.536227, 5.982049], [3.933983, 5.359285, 6.225065], [6.146395, 3.802439, 6.222726], [2.728165, -0.725674, 6.228626]]}}, {"cell": "Σ5(100) twist boundary with one I", "site": "in place of one Pd, 0.2 Å from site 2, 12 neighbours at 2.76–3.11 Å and the next at 3.87", "energy_from_the_grain_eV": -0.504, "k_mesh": [4, 4, 2], "energy_eV": -699108.0265612163, "stress_GPa": [[1.1767, 0.0, -0.0], [0.0, 1.1767, -0.0], [-0.0, -0.0, -1.4698]], "total_site_moment_bohr_magnetons": 0.0, "start_made_by": "relaxation in the learned potential PET-OMat", "start_angstrom": {"symbols": ["Pd", "Pd", "Pd", "Pd", "Pd", "Pd", "Pd", "Pd", "Pd", "Pd", "Pd", "Pd", "Pd", "Pd", "Pd", "Pd", "Pd", "Pd", "Pd", "Pd", "Pd", "Pd", "Pd", "Pd", "Pd", "Pd", "Pd", "Pd", "Pd", "Pd", "Pd", "Pd", "Pd", "Pd", "Pd", "Pd", "Pd", "Pd", "Pd", "Pd", "Pd", "Pd", "Pd", "Pd", "Pd", "Pd", "Pd", "Pd", "Pd", "Pd", "Pd", "Pd", "Pd", "Pd", "Pd", "Pd", "Pd", "Pd", "Pd", "Pd", "Pd", "Pd", "Pd", "Pd", "Pd", "Pd", "Pd", "Pd", "Pd", "Pd", "Pd", "Pd", "Pd", "Pd", "Pd", "Pd", "Pd", "I", "Pd", "Pd", "Pd", "Pd", "Pd", "Pd", "Pd", "Pd", "Pd", "Pd", "Pd", "Pd", "Pd", "Pd", "Pd", "Pd", "Pd", "Pd", "Pd", "Pd", "Pd", "Pd"], "cell": [[8.290332, -2.763444, 0.0], [2.763444, 8.290332, 0.0], [0.0, 0.0, 20.149965]], "positions": [[8.580415, 2.977797, 16.303693], [3.078307, 2.964686, 16.353384], [2.985834, 5.687223, 16.303693], [0.276408, 0.092641, 16.303693], [8.573577, 0.153497, 16.062989], [9.955299, 4.298663, 18.279087], [4.443685, 4.344918, 18.232225], [7.23811, 1.519946, 18.232225], [1.618713, 1.550492, 18.232225], [1.654211, 4.281129, 18.2251], [0.286444, 0.159139, 0.040039], [8.573577, 0.153497, 0.038092], [8.570379, 2.911299, 0.040039], [3.035425, 2.92474, 0.032373], [3.05233, 5.677187, 0.040039], [1.63607, 1.547184, 1.990844], [1.651345, 4.266996, 1.994301], [9.955299, 4.298663, 1.93418], [4.440376, 4.32756, 1.990844], [7.220753, 1.523254, 1.990844], [3.120579, 2.926834, 3.882551], [2.972775, 5.666665, 3.883853], [5.820027, 2.843051, 3.882551], [8.573577, 0.153497, 4.126922], [8.559858, 2.990856, 3.883853], [8.245321, 2.056377, 13.943836], [2.134347, 3.256061, 13.94039], [9.955299, 4.298663, 14.192418], [6.722476, -0.185623, 13.94039], [0.611502, 1.014061, 13.943836], [1.939506, 5.164418, 12.029758], [4.133641, 3.465481, 12.003946], [6.358673, 1.82999, 12.003946], [8.573577, 0.153497, 11.964856], [8.057611, 4.024125, 12.029758], [6.63427, -0.12324, 10.059604], [0.548204, 0.966299, 10.05719], [8.308618, 2.104139, 10.05719], [2.222553, 3.193677, 10.059604], [9.955299, 4.298663, 10.058905], [8.573577, 0.153497, 8.167624], [2.526858, 1.250493, 8.109035], [1.949755, 5.159886, 8.100569], [4.143686, 3.436772, 8.109035], [6.329964, 1.819945, 8.109035], [2.167121, 3.245751, 6.213973], [9.955299, 4.298663, 5.967022], [6.689702, -0.175313, 6.213973], [0.614403, 1.036171, 6.213378], [8.24242, 2.034267, 6.213378], [2.998945, 0.185115, 16.353384], [8.634433, 5.673547, 16.303693], [5.778516, 0.105752, 16.353384], [5.857878, 2.885323, 16.353384], [5.810133, 5.680385, 16.062989], [4.428411, 1.535219, 18.293104], [7.202612, -1.210691, 18.2251], [4.445946, 7.051351, 18.2251], [7.174321, 4.309419, 18.2251], [4.413138, -1.27448, 18.232225], [5.817932, 2.928206, 0.032373], [5.810133, 5.680385, 0.038092], [3.038891, 0.142232, 0.032373], [8.567935, 5.683584, 0.040039], [5.821397, 0.145698, 0.032373], [7.160188, 4.312286, 1.994301], [4.416447, -1.257122, 1.990844], [4.428411, 1.535219, 1.924027], [7.205478, -1.196558, 1.994301], [4.460079, 7.048484, 1.994301], [8.647492, 5.694105, 3.883853], [5.736243, 0.143604, 3.882551], [0.296965, 0.079582, 3.883853], [5.810133, 5.680385, 4.126922], [3.036796, 0.227387, 3.882551], [2.70757, -0.758845, 13.94039], [7.713014, 6.008642, 13.943836], [4.428411, 1.535219, 14.423039], [3.907253, 5.352128, 13.943836], [6.149253, 3.829283, 13.94039], [4.723182, -0.395043, 12.003946], [6.917317, -2.09398, 12.029758], [3.562656, 7.336645, 12.029758], [5.810133, 5.680385, 11.964856], [2.49815, 1.240448, 12.003946], [3.859491, 5.415425, 10.05719], [6.08687, 3.741078, 10.059604], [2.769952, -0.67064, 10.059604], [7.760776, 5.945344, 10.05719], [4.428411, 1.535219, 10.0739], [5.810133, 5.680385, 8.167624], [8.053078, 4.013876, 8.100569], [4.713137, -0.366334, 8.109035], [6.907068, -2.089447, 8.100569], [3.567189, 7.346894, 8.100569], [7.690904, 6.011542, 6.213378], [4.428411, 1.535219, 5.972372], [3.929363, 5.349228, 6.213378], [6.138944, 3.79651, 6.213973], [2.717879, -0.726072, 6.213973]]}, "relaxed_by_dft_angstrom": {"symbols": ["Pd", "Pd", "Pd", "Pd", "Pd", "Pd", "Pd", "Pd", "Pd", "Pd", "Pd", "Pd", "Pd", "Pd", "Pd", "Pd", "Pd", "Pd", "Pd", "Pd", "Pd", "Pd", "Pd", "Pd", "Pd", "Pd", "Pd", "Pd", "Pd", "Pd", "Pd", "Pd", "Pd", "Pd", "Pd", "Pd", "Pd", "Pd", "Pd", "Pd", "Pd", "Pd", "Pd", "Pd", "Pd", "Pd", "Pd", "Pd", "Pd", "Pd", "Pd", "Pd", "Pd", "Pd", "Pd", "Pd", "Pd", "Pd", "Pd", "Pd", "Pd", "Pd", "Pd", "Pd", "Pd", "Pd", "Pd", "Pd", "Pd", "Pd", "Pd", "Pd", "Pd", "Pd", "Pd", "Pd", "Pd", "I", "Pd", "Pd", "Pd", "Pd", "Pd", "Pd", "Pd", "Pd", "Pd", "Pd", "Pd", "Pd", "Pd", "Pd", "Pd", "Pd", "Pd", "Pd", "Pd", "Pd", "Pd", "Pd"], "cell": [[8.290332, -2.763444, 0.0], [2.763444, 8.290332, 0.0], [0.0, 0.0, 20.149965]], "positions": [[8.580415, 2.977797, 16.303693], [3.078307, 2.964686, 16.353384], [2.985834, 5.687223, 16.303693], [0.276408, 0.092641, 16.303693], [8.573577, 0.153497, 16.062989], [9.955299, 4.298663, 18.279087], [4.443685, 4.344918, 18.232225], [7.23811, 1.519946, 18.232225], [1.618713, 1.550492, 18.232225], [1.654211, 4.281129, 18.2251], [0.286444, 0.159139, 0.040039], [8.573577, 0.153497, 0.038092], [8.570379, 2.911299, 0.040039], [3.035425, 2.92474, 0.032373], [3.052331, 5.677186, 0.040039], [1.63607, 1.547184, 1.990844], [1.651345, 4.266996, 1.994301], [9.955299, 4.298663, 1.93418], [4.440376, 4.32756, 1.990844], [7.220753, 1.523254, 1.990844], [3.120579, 2.926834, 3.882551], [2.972775, 5.666665, 3.883853], [5.820027, 2.843051, 3.882551], [8.573577, 0.153497, 4.126922], [8.559858, 2.990856, 3.883853], [8.245321, 2.056377, 13.943836], [2.134347, 3.256061, 13.94039], [9.955299, 4.298663, 14.192418], [6.722476, -0.185623, 13.94039], [0.611502, 1.014061, 13.943836], [1.939506, 5.164418, 12.029758], [4.133641, 3.465481, 12.003946], [6.358673, 1.82999, 12.003946], [8.573577, 0.153497, 11.964856], [8.057611, 4.024125, 12.029758], [6.63427, -0.12324, 10.059604], [0.548205, 0.966299, 10.05719], [8.308618, 2.104139, 10.05719], [2.222553, 3.193678, 10.059604], [9.955299, 4.298663, 10.058905], [8.573577, 0.153497, 8.167624], [2.526858, 1.250493, 8.109035], [1.949755, 5.159886, 8.100569], [4.143686, 3.436772, 8.109035], [6.329964, 1.819945, 8.109035], [2.167121, 3.245751, 6.213973], [9.955299, 4.298663, 5.967022], [6.689702, -0.175313, 6.213973], [0.614403, 1.036171, 6.213378], [8.24242, 2.034267, 6.213378], [2.998945, 0.185115, 16.353384], [8.634433, 5.673547, 16.303693], [5.778516, 0.105752, 16.353384], [5.857878, 2.885323, 16.353384], [5.810133, 5.680385, 16.062989], [4.428411, 1.535219, 18.293104], [7.202612, -1.210691, 18.2251], [4.445946, 7.051351, 18.2251], [7.174321, 4.309419, 18.2251], [4.413138, -1.27448, 18.232225], [5.817932, 2.928206, 0.032373], [5.810133, 5.680385, 0.038092], [3.038891, 0.142233, 0.032373], [8.567936, 5.683583, 0.040039], [5.821398, 0.145698, 0.032373], [7.160188, 4.312286, 1.994301], [4.416447, -1.257122, 1.990844], [4.428411, 1.535219, 1.924027], [7.205478, -1.196558, 1.994301], [4.460079, 7.048484, 1.994301], [8.647492, 5.694105, 3.883853], [5.736243, 0.143604, 3.882551], [0.296965, 0.079582, 3.883853], [5.810133, 5.680385, 4.126922], [3.036796, 0.227387, 3.882551], [2.70757, -0.758845, 13.94039], [7.713014, 6.008642, 13.943836], [4.428411, 1.535219, 14.423039], [3.907253, 5.352128, 13.943836], [6.149253, 3.829283, 13.94039], [4.723182, -0.395043, 12.003946], [6.917317, -2.09398, 12.029758], [3.562656, 7.336645, 12.029758], [5.810133, 5.680385, 11.964856], [2.49815, 1.240448, 12.003946], [3.859491, 5.415426, 10.05719], [6.08687, 3.741078, 10.059604], [2.769953, -0.67064, 10.059604], [7.760776, 5.945344, 10.05719], [4.428411, 1.535219, 10.0739], [5.810133, 5.680385, 8.167624], [8.053078, 4.013876, 8.100569], [4.713137, -0.366334, 8.109035], [6.907068, -2.089447, 8.100569], [3.567189, 7.346894, 8.100569], [7.690904, 6.011542, 6.213378], [4.428411, 1.535219, 5.972372], [3.929363, 5.349228, 6.213378], [6.138944, 3.79651, 6.213973], [2.717879, -0.726072, 6.213973]]}}], "run_times": ["r²SCAN equation of state in the DFT code (1 atoms): 6 s on 16 vCPUs (AMD EPYC).", "vibrations with the learned potential PET-OMat (108 atoms): 68 s on 16 vCPUs (Intel Xeon).", "search for sites, and vibrations, with the learned potential PET-OMat, 4 runs (88 to 108 atoms): 118 to 250 s each on 16 vCPUs (AMD EPYC).", "r²SCAN relaxation, 13 runs (88 to 108 atoms): 31 to 885 s each on 16 vCPUs (AMD EPYC, Intel Xeon).", "search for the boundary's structure with the learned potential PET-OMat, 3 runs (88 to 100 atoms): 54 to 67 s each on 16 vCPUs (AMD EPYC, Intel Xeon)."]}